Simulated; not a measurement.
{"series": "XPS shifts: added H atoms in amorphous InGaZnO₄ (cooled at 270 K/ps)", "what_changes": "the site", "about": "These values are gathered from the members' own records, and the series may have further members that aren't given here. A pair of members is compared in the methods that have both. The methods disagree on it if two put it in opposite orders, each by more than any stated margin, and it's otherwise too close to tell if one is within that margin. Signs are counted likewise. A percentage is null where the mean size is within the margin. Agreement between methods doesn't show that they're right.", "quantities": [{"quantity": "the change from the perfect film in the mean initial-state shift of the O within 4 Å of the defect at charge −1, in eV", "methods_and_checks": ["Plane-wave PAW DFT in VASP 6.6.1, with the potentials In_d, Ga_d_GW, Zn, O and H, at 450 eV, in a periodic amorphous cell of about 72 metal atoms, made self-consistent at the one k-point (¼, ¼, ¼). Each run begins with a rough one in PBEsol, which in a charged cell gives a BRMIX warning, as it starts from neutral atoms. Every run is a single point at a structure that r²SCAN relaxed in our DFT code, in a cell that a learned potential had quenched. A defect's structure is a minimum from a search about one site. It needn't be the lowest there, nor its charge the stable one. The cell has one defect for about 100 O, and a uniform background cancels any charge. Its O are matched to the perfect film's by the least movement, which also names any vacant site, and a distance from the defect is from the nearest of that site and its H. r²SCAN and LAK are meta-GGAs, and HSE06 is a screened hybrid. A shift is a core electron's binding energy, as XPS sees it, less its element's mean in the perfect cell. An initial-state shift has no hole, and is that of the depth of r²SCAN's 1s level, for the metals too. A shift with the hole comes from the cost in total energy of taking an electron from one atom's O 1s, In 3d, Ga 2p or Zn 2p shell and out of the cell, while the valence electrons relax, without spin, and the atoms and the other core electrons are held. That cost less the 1s level's depth is set against its mean over eight O, or two atoms of that metal, drawn at random from the perfect cell, and the difference is added to the initial-state shift. A defect's cell is aligned with the perfect one on the levels of the half of the atoms that lie furthest from the defect. The atoms described are any hydroxyl's O, the nearest metal to any H on metal and, where electrons are trapped, the nearby metal or pair of metals whose spheres gain most s electrons in r²SCAN. Beside an H, those must also match the metals that hold the electrons in our DFT code. If that leaves no O or no metal, the most changed one is added, which is that within 4 Å whose 1s level the defect moves most, up or down. An initial-state shift can have the wrong sign beside a defect: in our first 450 or so defects, r²SCAN's hole added 0.4 to 1.0 eV at a hydroxyl, and took 0.3 to 1.0 eV from a metal with trapped electrons, 0.2 ± 0.1 from a hydride's metal and 0.1 ± 0.2 from an O beside a vacancy. Beside a charged defect that was alone, with no free carriers, the shifts would be roughly 0.2 eV higher for each positive charge and lower for each negative one, which can be 100% of them, and that isn't added. The few drawn atoms leave the zero of the shifts with a hole unsure by about 0.04 eV, or 8% of a shift of 0.5 eV. In five defects' cells, a cutoff of 600 eV or four k-points moved r²SCAN's shifts by at most 0.01 eV, or 2% of their mean size. Between gases, such shifts were within about 5% of those of PySCF with all electrons, though each metal had only two or three gases. No larger cell was tried, and no second code has repeated a film. Against hydroxyls' measured O 1s shifts in eight crystalline hydroxides and oxyhydroxides, r²SCAN's were 14% (0.16 eV) off on average, mostly too small, which passes our bar of 25%. LAK's and HSE06's were 12% off. In amorphous InGaZnO₄, ZnGa₂O₄ and ZnAl₂O₄, seven separations of O 1s from a metal's line, less the same in that metal's own oxide, were 92% (0.23 eV) off in r²SCAN, which misses that bar, though the sources themselves scatter by 0.1 to 0.3 eV. The shifts of metal–metal bonds in GaSe and InSe had the right sign and were 33% too small, but are too few for a test. No shift at a vacancy or a hydride was checked."], "members": [{"member": "cell 1, site 118", "note": "Its form leaves a lasting rearrangement of the film. Its form is of a sort that usually isn't the lowest at this charge.", "r²SCAN": 0.0}, {"member": "cell 1, site 146", "note": "Its form is of a sort that usually isn't the lowest at this charge."}, {"member": "cell 1, site 158", "note": "Its form is of a sort that usually isn't the lowest at this charge.", "r²SCAN": -0.02}, {"member": "cell 1, site 88", "note": "Its form is of a sort that usually isn't the lowest at this charge."}, {"member": "cell 2, site 107", "note": "Its form is of a sort that usually isn't the lowest at this charge.", "r²SCAN": -0.2}, {"member": "cell 2, site 133", "note": "Its form is of a sort that usually isn't the lowest at this charge.", "r²SCAN": -0.38}, {"member": "cell 2, site 146", "note": "Its form leaves a lasting rearrangement of the film. Its form is of a sort that usually isn't the lowest at this charge.", "r²SCAN": -0.03}, {"member": "cell 2, site 153", "note": "Its form leaves a lasting rearrangement of the film. Its form is of a sort that usually isn't the lowest at this charge.", "r²SCAN": -0.06}, {"member": "cell 3, site 101", "note": "Its form is of a sort that usually isn't the lowest at this charge.", "r²SCAN": -0.09}, {"member": "cell 3, site 121", "note": "Its form leaves a lasting rearrangement of the film. Its form is of a sort that usually isn't the lowest at this charge.", "r²SCAN": -0.04}, {"member": "cell 3, site 167", "note": "Its form is of a sort that usually isn't the lowest at this charge."}, {"member": "cell 3, site 91", "note": "Its form is of a sort that usually isn't the lowest at this charge."}, {"member": "cell 4, site 121", "note": "Its form leaves a lasting rearrangement of the film. Its form is of a sort that usually isn't the lowest at this charge.", "r²SCAN": -0.08}, {"member": "cell 4, site 136", "note": "Its form is of a sort that usually isn't the lowest at this charge.", "r²SCAN": -0.01}, {"member": "cell 4, site 79", "note": "Its form is of a sort that usually isn't the lowest at this charge.", "r²SCAN": -0.2}, {"member": "cell 4, site 84", "note": "Its form is of a sort that usually isn't the lowest at this charge.", "r²SCAN": -0.15}, {"member": "cell 5, site 112", "note": "Its form leaves a lasting rearrangement of the film. Its form is of a sort that usually isn't the lowest at this charge."}, {"member": "cell 5, site 114", "note": "Its form is of a sort that usually isn't the lowest at this charge."}, {"member": "cell 5, site 122", "note": "Its form leaves a lasting rearrangement of the film. Its form is of a sort that usually isn't the lowest at this charge.", "r²SCAN": -0.1}, {"member": "cell 5, site 145", "note": "Its form is of a sort that usually isn't the lowest at this charge."}, {"member": "cell 6, site 100", "note": "Its form leaves a lasting rearrangement of the film. Its form is of a sort that usually isn't the lowest at this charge.", "r²SCAN": -0.25}, {"member": "cell 6, site 118", "note": "Its form is of a sort that usually isn't the lowest at this charge."}, {"member": "cell 6, site 136", "note": "Its form leaves a lasting rearrangement of the film. Its form is of a sort that usually isn't the lowest at this charge.", "r²SCAN": -0.1}, {"member": "cell 6, site 80", "note": "Its form is of a sort that usually isn't the lowest at this charge."}, {"member": "cell 7, site 137", "note": "Its form is of a sort that usually isn't the lowest at this charge."}, {"member": "cell 7, site 145", "note": "Its form is of a sort that usually isn't the lowest at this charge.", "r²SCAN": -0.23}, {"member": "cell 7, site 154", "note": "Its form is of a sort that usually isn't the lowest at this charge.", "r²SCAN": 0.06}, {"member": "cell 7, site 73", "note": "Its form is of a sort that usually isn't the lowest at this charge.", "r²SCAN": -0.2}, {"member": "cell 8, site 107", "note": "Its form is of a sort that usually isn't the lowest at this charge. Its form relaxes to another structure in HSE06."}, {"member": "cell 8, site 125", "note": "Its form is of a sort that usually isn't the lowest at this charge."}, {"member": "cell 8, site 156", "note": "Its form is of a sort that usually isn't the lowest at this charge."}, {"member": "cell 8, site 81", "note": "Its form is of a sort that usually isn't the lowest at this charge.", "r²SCAN": -0.06}]}, {"quantity": "the change from the perfect film in the number of the cell's O with an initial-state shift of over +0.8 eV at charge −1", "methods_and_checks": ["Plane-wave PAW DFT in VASP 6.6.1, with the potentials In_d, Ga_d_GW, Zn, O and H, at 450 eV, in a periodic amorphous cell of about 72 metal atoms, made self-consistent at the one k-point (¼, ¼, ¼). Each run begins with a rough one in PBEsol, which in a charged cell gives a BRMIX warning, as it starts from neutral atoms. Every run is a single point at a structure that r²SCAN relaxed in our DFT code, in a cell that a learned potential had quenched. A defect's structure is a minimum from a search about one site. It needn't be the lowest there, nor its charge the stable one. The cell has one defect for about 100 O, and a uniform background cancels any charge. Its O are matched to the perfect film's by the least movement, which also names any vacant site, and a distance from the defect is from the nearest of that site and its H. r²SCAN and LAK are meta-GGAs, and HSE06 is a screened hybrid. A shift is a core electron's binding energy, as XPS sees it, less its element's mean in the perfect cell. An initial-state shift has no hole, and is that of the depth of r²SCAN's 1s level, for the metals too. A shift with the hole comes from the cost in total energy of taking an electron from one atom's O 1s, In 3d, Ga 2p or Zn 2p shell and out of the cell, while the valence electrons relax, without spin, and the atoms and the other core electrons are held. That cost less the 1s level's depth is set against its mean over eight O, or two atoms of that metal, drawn at random from the perfect cell, and the difference is added to the initial-state shift. A defect's cell is aligned with the perfect one on the levels of the half of the atoms that lie furthest from the defect. The atoms described are any hydroxyl's O, the nearest metal to any H on metal and, where electrons are trapped, the nearby metal or pair of metals whose spheres gain most s electrons in r²SCAN. Beside an H, those must also match the metals that hold the electrons in our DFT code. If that leaves no O or no metal, the most changed one is added, which is that within 4 Å whose 1s level the defect moves most, up or down. An initial-state shift can have the wrong sign beside a defect: in our first 450 or so defects, r²SCAN's hole added 0.4 to 1.0 eV at a hydroxyl, and took 0.3 to 1.0 eV from a metal with trapped electrons, 0.2 ± 0.1 from a hydride's metal and 0.1 ± 0.2 from an O beside a vacancy. Beside a charged defect that was alone, with no free carriers, the shifts would be roughly 0.2 eV higher for each positive charge and lower for each negative one, which can be 100% of them, and that isn't added. The few drawn atoms leave the zero of the shifts with a hole unsure by about 0.04 eV, or 8% of a shift of 0.5 eV. In five defects' cells, a cutoff of 600 eV or four k-points moved r²SCAN's shifts by at most 0.01 eV, or 2% of their mean size. Between gases, such shifts were within about 5% of those of PySCF with all electrons, though each metal had only two or three gases. No larger cell was tried, and no second code has repeated a film. Against hydroxyls' measured O 1s shifts in eight crystalline hydroxides and oxyhydroxides, r²SCAN's were 14% (0.16 eV) off on average, mostly too small, which passes our bar of 25%. LAK's and HSE06's were 12% off. In amorphous InGaZnO₄, ZnGa₂O₄ and ZnAl₂O₄, seven separations of O 1s from a metal's line, less the same in that metal's own oxide, were 92% (0.23 eV) off in r²SCAN, which misses that bar, though the sources themselves scatter by 0.1 to 0.3 eV. The shifts of metal–metal bonds in GaSe and InSe had the right sign and were 33% too small, but are too few for a test. No shift at a vacancy or a hydride was checked."], "members": [{"member": "cell 1, site 118", "note": "Its form leaves a lasting rearrangement of the film. Its form is of a sort that usually isn't the lowest at this charge.", "r²SCAN": 1.0}, {"member": "cell 1, site 146", "note": "Its form is of a sort that usually isn't the lowest at this charge.", "r²SCAN": 0.0}, {"member": "cell 1, site 158", "note": "Its form is of a sort that usually isn't the lowest at this charge.", "r²SCAN": 0.0}, {"member": "cell 1, site 88", "note": "Its form is of a sort that usually isn't the lowest at this charge.", "r²SCAN": -1.0}, {"member": "cell 2, site 107", "note": "Its form is of a sort that usually isn't the lowest at this charge.", "r²SCAN": -1.0}, {"member": "cell 2, site 133", "note": "Its form is of a sort that usually isn't the lowest at this charge.", "r²SCAN": -2.0}, {"member": "cell 2, site 146", "note": "Its form leaves a lasting rearrangement of the film. Its form is of a sort that usually isn't the lowest at this charge.", "r²SCAN": -1.0}, {"member": "cell 2, site 153", "note": "Its form leaves a lasting rearrangement of the film. Its form is of a sort that usually isn't the lowest at this charge.", "r²SCAN": 0.0}, {"member": "cell 3, site 101", "note": "Its form is of a sort that usually isn't the lowest at this charge.", "r²SCAN": -3.0}, {"member": "cell 3, site 121", "note": "Its form leaves a lasting rearrangement of the film. Its form is of a sort that usually isn't the lowest at this charge.", "r²SCAN": -6.0}, {"member": "cell 3, site 167", "note": "Its form is of a sort that usually isn't the lowest at this charge.", "r²SCAN": -3.0}, {"member": "cell 3, site 91", "note": "Its form is of a sort that usually isn't the lowest at this charge.", "r²SCAN": -4.0}, {"member": "cell 4, site 121", "note": "Its form leaves a lasting rearrangement of the film. Its form is of a sort that usually isn't the lowest at this charge.", "r²SCAN": 0.0}, {"member": "cell 4, site 136", "note": "Its form is of a sort that usually isn't the lowest at this charge.", "r²SCAN": 0.0}, {"member": "cell 4, site 79", "note": "Its form is of a sort that usually isn't the lowest at this charge.", "r²SCAN": 0.0}, {"member": "cell 4, site 84", "note": "Its form is of a sort that usually isn't the lowest at this charge.", "r²SCAN": 0.0}, {"member": "cell 5, site 112", "note": "Its form leaves a lasting rearrangement of the film. Its form is of a sort that usually isn't the lowest at this charge.", "r²SCAN": 1.0}, {"member": "cell 5, site 114", "note": "Its form is of a sort that usually isn't the lowest at this charge.", "r²SCAN": -1.0}, {"member": "cell 5, site 122", "note": "Its form leaves a lasting rearrangement of the film. Its form is of a sort that usually isn't the lowest at this charge.", "r²SCAN": 0.0}, {"member": "cell 5, site 145", "note": "Its form is of a sort that usually isn't the lowest at this charge.", "r²SCAN": 0.0}, {"member": "cell 6, site 100", "note": "Its form leaves a lasting rearrangement of the film. Its form is of a sort that usually isn't the lowest at this charge.", "r²SCAN": 0.0}, {"member": "cell 6, site 118", "note": "Its form is of a sort that usually isn't the lowest at this charge.", "r²SCAN": 0.0}, {"member": "cell 6, site 136", "note": "Its form leaves a lasting rearrangement of the film. Its form is of a sort that usually isn't the lowest at this charge.", "r²SCAN": 0.0}, {"member": "cell 6, site 80", "note": "Its form is of a sort that usually isn't the lowest at this charge.", "r²SCAN": -1.0}, {"member": "cell 7, site 137", "note": "Its form is of a sort that usually isn't the lowest at this charge.", "r²SCAN": 0.0}, {"member": "cell 7, site 145", "note": "Its form is of a sort that usually isn't the lowest at this charge.", "r²SCAN": 0.0}, {"member": "cell 7, site 154", "note": "Its form is of a sort that usually isn't the lowest at this charge.", "r²SCAN": 0.0}, {"member": "cell 7, site 73", "note": "Its form is of a sort that usually isn't the lowest at this charge.", "r²SCAN": 0.0}, {"member": "cell 8, site 107", "note": "Its form is of a sort that usually isn't the lowest at this charge. Its form relaxes to another structure in HSE06.", "r²SCAN": -2.0}, {"member": "cell 8, site 125", "note": "Its form is of a sort that usually isn't the lowest at this charge.", "r²SCAN": -2.0}, {"member": "cell 8, site 156", "note": "Its form is of a sort that usually isn't the lowest at this charge.", "r²SCAN": 0.0}, {"member": "cell 8, site 81", "note": "Its form is of a sort that usually isn't the lowest at this charge.", "r²SCAN": 0.0}]}, {"quantity": "the change from the perfect film in the mean initial-state shift of the O other than a hydroxyl's within 4 Å of the defect at charge −1 (with two electrons trapped on metals), in eV", "methods_and_checks": ["Plane-wave PAW DFT in VASP 6.6.1, with the potentials In_d, Ga_d_GW, Zn, O and H, at 450 eV, in a periodic amorphous cell of about 72 metal atoms, made self-consistent at the one k-point (¼, ¼, ¼). Each run begins with a rough one in PBEsol, which in a charged cell gives a BRMIX warning, as it starts from neutral atoms. Every run is a single point at a structure that r²SCAN relaxed in our DFT code, in a cell that a learned potential had quenched. A defect's structure is a minimum from a search about one site. It needn't be the lowest there, nor its charge the stable one. The cell has one defect for about 100 O, and a uniform background cancels any charge. Its O are matched to the perfect film's by the least movement, which also names any vacant site, and a distance from the defect is from the nearest of that site and its H. r²SCAN and LAK are meta-GGAs, and HSE06 is a screened hybrid. A shift is a core electron's binding energy, as XPS sees it, less its element's mean in the perfect cell. An initial-state shift has no hole, and is that of the depth of r²SCAN's 1s level, for the metals too. A shift with the hole comes from the cost in total energy of taking an electron from one atom's O 1s, In 3d, Ga 2p or Zn 2p shell and out of the cell, while the valence electrons relax, without spin, and the atoms and the other core electrons are held. That cost less the 1s level's depth is set against its mean over eight O, or two atoms of that metal, drawn at random from the perfect cell, and the difference is added to the initial-state shift. A defect's cell is aligned with the perfect one on the levels of the half of the atoms that lie furthest from the defect. The atoms described are any hydroxyl's O, the nearest metal to any H on metal and, where electrons are trapped, the nearby metal or pair of metals whose spheres gain most s electrons in r²SCAN. Beside an H, those must also match the metals that hold the electrons in our DFT code. If that leaves no O or no metal, the most changed one is added, which is that within 4 Å whose 1s level the defect moves most, up or down. An initial-state shift can have the wrong sign beside a defect: in our first 450 or so defects, r²SCAN's hole added 0.4 to 1.0 eV at a hydroxyl, and took 0.3 to 1.0 eV from a metal with trapped electrons, 0.2 ± 0.1 from a hydride's metal and 0.1 ± 0.2 from an O beside a vacancy. Beside a charged defect that was alone, with no free carriers, the shifts would be roughly 0.2 eV higher for each positive charge and lower for each negative one, which can be 100% of them, and that isn't added. The few drawn atoms leave the zero of the shifts with a hole unsure by about 0.04 eV, or 8% of a shift of 0.5 eV. In five defects' cells, a cutoff of 600 eV or four k-points moved r²SCAN's shifts by at most 0.01 eV, or 2% of their mean size. Between gases, such shifts were within about 5% of those of PySCF with all electrons, though each metal had only two or three gases. No larger cell was tried, and no second code has repeated a film. Against hydroxyls' measured O 1s shifts in eight crystalline hydroxides and oxyhydroxides, r²SCAN's were 14% (0.16 eV) off on average, mostly too small, which passes our bar of 25%. LAK's and HSE06's were 12% off. In amorphous InGaZnO₄, ZnGa₂O₄ and ZnAl₂O₄, seven separations of O 1s from a metal's line, less the same in that metal's own oxide, were 92% (0.23 eV) off in r²SCAN, which misses that bar, though the sources themselves scatter by 0.1 to 0.3 eV. The shifts of metal–metal bonds in GaSe and InSe had the right sign and were 33% too small, but are too few for a test. No shift at a vacancy or a hydride was checked."], "members": [{"member": "cell 1, site 118", "note": "Its form is shallow in r²SCAN, and may ionise in a larger cell. Its form is of a sort that in HSE06 is almost never as stable as charge +1, except in Ga-rich films with no In.", "r²SCAN": -0.08}, {"member": "cell 1, site 146", "note": "Its form is of a sort that in HSE06 is almost never as stable as charge +1, except in Ga-rich films with no In."}, {"member": "cell 1, site 158", "note": "Its form is of a sort that in HSE06 is almost never as stable as charge +1, except in Ga-rich films with no In.", "r²SCAN": -0.04}, {"member": "cell 1, site 88", "note": "Its form is of a sort that in HSE06 is almost never as stable as charge +1, except in Ga-rich films with no In.", "r²SCAN": -0.06}, {"member": "cell 2, site 107", "note": "Its form is shallow in r²SCAN, and may ionise in a larger cell. Its form leaves a lasting rearrangement of the film. Its form is of a sort that in HSE06 is almost never as stable as charge +1, except in Ga-rich films with no In."}, {"member": "cell 2, site 133", "note": "Its form is shallow in r²SCAN, and may ionise in a larger cell. Its form leaves a lasting rearrangement of the film. Its form lies over another that a wider search found at its site. Its form is of a sort that in HSE06 is almost never as stable as charge +1, except in Ga-rich films with no In.", "r²SCAN": -0.07}, {"member": "cell 2, site 146", "note": "Its form leaves a lasting rearrangement of the film. Its form lies over another that a wider search found at its site. Its form is of a sort that in HSE06 is almost never as stable as charge +1, except in Ga-rich films with no In.", "r²SCAN": 0.04}, {"member": "cell 2, site 146, from a search of the whole cell", "note": "Its form is shallow in r²SCAN, and may ionise in a larger cell. Its form leaves a lasting rearrangement of the film. Its form is of a sort that in HSE06 is almost never as stable as charge +1, except in Ga-rich films with no In.", "r²SCAN": -0.01}, {"member": "cell 2, site 153", "note": "Its form is shallow in r²SCAN, and may ionise in a larger cell. Its form is of a sort that in HSE06 is almost never as stable as charge +1, except in Ga-rich films with no In.", "r²SCAN": 0.08}, {"member": "cell 3, site 101", "note": "Its form is shallow in r²SCAN, and may ionise in a larger cell. Its form is of a sort that in HSE06 is almost never as stable as charge +1, except in Ga-rich films with no In."}, {"member": "cell 3, site 121", "note": "Its form is of a sort that in HSE06 is almost never as stable as charge +1, except in Ga-rich films with no In.", "r²SCAN": -0.2}, {"member": "cell 3, site 167", "note": "Its form is shallow in r²SCAN, and may ionise in a larger cell. Its form is of a sort that in HSE06 is almost never as stable as charge +1, except in Ga-rich films with no In.", "r²SCAN": -0.05}, {"member": "cell 3, site 91", "note": "Its form is shallow in r²SCAN, and may ionise in a larger cell. Its form is of a sort that in HSE06 is almost never as stable as charge +1, except in Ga-rich films with no In. Its form relaxes to another structure in HSE06.", "r²SCAN": -0.02}, {"member": "cell 4, site 121", "note": "Its form leaves a lasting rearrangement of the film. Its form is of a sort that in HSE06 is almost never as stable as charge +1, except in Ga-rich films with no In."}, {"member": "cell 4, site 136", "note": "Its form is shallow in r²SCAN, and may ionise in a larger cell. Its form is of a sort that in HSE06 is almost never as stable as charge +1, except in Ga-rich films with no In.", "r²SCAN": -0.02}, {"member": "cell 4, site 79", "note": "Its form is shallow in r²SCAN, and may ionise in a larger cell. Its form lies over another that a wider search found at its site. Its form is of a sort that in HSE06 is almost never as stable as charge +1, except in Ga-rich films with no In."}, {"member": "cell 4, site 84", "note": "Its form is shallow in r²SCAN, and may ionise in a larger cell. Its form leaves a lasting rearrangement of the film. Its form is of a sort that in HSE06 is almost never as stable as charge +1, except in Ga-rich films with no In.", "r²SCAN": 0.05}, {"member": "cell 5, site 112", "note": "Its form is shallow in r²SCAN, and may ionise in a larger cell. Its form leaves a lasting rearrangement of the film. Its form is of a sort that in HSE06 is almost never as stable as charge +1, except in Ga-rich films with no In.", "r²SCAN": 0.08}, {"member": "cell 5, site 114", "note": "Its form is shallow in r²SCAN, and may ionise in a larger cell. Its form is of a sort that in HSE06 is almost never as stable as charge +1, except in Ga-rich films with no In.", "r²SCAN": 0.08}, {"member": "cell 5, site 122", "note": "Its form leaves a lasting rearrangement of the film. Its form is of a sort that in HSE06 is almost never as stable as charge +1, except in Ga-rich films with no In."}, {"member": "cell 5, site 145", "note": "Its form leaves a lasting rearrangement of the film. Its form is of a sort that in HSE06 is almost never as stable as charge +1, except in Ga-rich films with no In.", "r²SCAN": -0.31}, {"member": "cell 6, site 100", "note": "Its form is shallow in r²SCAN, and may ionise in a larger cell. Its form leaves a lasting rearrangement of the film. Its form is of a sort that in HSE06 is almost never as stable as charge +1, except in Ga-rich films with no In. Its form relaxes to another structure in HSE06.", "r²SCAN": 0.0}, {"member": "cell 6, site 118", "note": "Its form leaves a lasting rearrangement of the film. Its form is of a sort that in HSE06 is almost never as stable as charge +1, except in Ga-rich films with no In.", "r²SCAN": -0.08}, {"member": "cell 6, site 136", "note": "Its form leaves a lasting rearrangement of the film. Its form is of a sort that in HSE06 is almost never as stable as charge +1, except in Ga-rich films with no In."}, {"member": "cell 6, site 80", "note": "Its form is of a sort that in HSE06 is almost never as stable as charge +1, except in Ga-rich films with no In.", "r²SCAN": -0.04}, {"member": "cell 7, site 137", "note": "Its form leaves a lasting rearrangement of the film. Its form lies over another that a wider search found at its site. Its form is of a sort that in HSE06 is almost never as stable as charge +1, except in Ga-rich films with no In."}, {"member": "cell 7, site 145", "note": "Its form leaves a lasting rearrangement of the film. Its form is of a sort that in HSE06 is almost never as stable as charge +1, except in Ga-rich films with no In."}, {"member": "cell 7, site 154", "note": "Its form is shallow in r²SCAN, and may ionise in a larger cell. Its form leaves a lasting rearrangement of the film. Its form is of a sort that in HSE06 is almost never as stable as charge +1, except in Ga-rich films with no In.", "r²SCAN": 0.09}, {"member": "cell 7, site 73", "note": "Its form leaves a lasting rearrangement of the film. Its form is of a sort that in HSE06 is almost never as stable as charge +1, except in Ga-rich films with no In.", "r²SCAN": -0.15}, {"member": "cell 8, site 107", "note": "Its form lies over another that a wider search found at its site. Its form is of a sort that in HSE06 is almost never as stable as charge +1, except in Ga-rich films with no In."}, {"member": "cell 8, site 107, from a search of the whole cell", "note": "Its form is of a sort that in HSE06 is almost never as stable as charge +1, except in Ga-rich films with no In.", "r²SCAN": -0.1}, {"member": "cell 8, site 125", "note": "Its form leaves a lasting rearrangement of the film. Its form is of a sort that in HSE06 is almost never as stable as charge +1, except in Ga-rich films with no In.", "r²SCAN": 0.01}, {"member": "cell 8, site 156", "note": "Its form leaves a lasting rearrangement of the film. Its form is of a sort that in HSE06 is almost never as stable as charge +1, except in Ga-rich films with no In.", "r²SCAN": -0.1}, {"member": "cell 8, site 81", "note": "Its form is of a sort that in HSE06 is almost never as stable as charge +1, except in Ga-rich films with no In."}]}, {"quantity": "the change from the perfect film in the number of the cell's O other than a hydroxyl's with an initial-state shift of over +0.8 eV at charge −1 (with two electrons trapped on metals)", "methods_and_checks": ["Plane-wave PAW DFT in VASP 6.6.1, with the potentials In_d, Ga_d_GW, Zn, O and H, at 450 eV, in a periodic amorphous cell of about 72 metal atoms, made self-consistent at the one k-point (¼, ¼, ¼). Each run begins with a rough one in PBEsol, which in a charged cell gives a BRMIX warning, as it starts from neutral atoms. Every run is a single point at a structure that r²SCAN relaxed in our DFT code, in a cell that a learned potential had quenched. A defect's structure is a minimum from a search about one site. It needn't be the lowest there, nor its charge the stable one. The cell has one defect for about 100 O, and a uniform background cancels any charge. Its O are matched to the perfect film's by the least movement, which also names any vacant site, and a distance from the defect is from the nearest of that site and its H. r²SCAN and LAK are meta-GGAs, and HSE06 is a screened hybrid. A shift is a core electron's binding energy, as XPS sees it, less its element's mean in the perfect cell. An initial-state shift has no hole, and is that of the depth of r²SCAN's 1s level, for the metals too. A shift with the hole comes from the cost in total energy of taking an electron from one atom's O 1s, In 3d, Ga 2p or Zn 2p shell and out of the cell, while the valence electrons relax, without spin, and the atoms and the other core electrons are held. That cost less the 1s level's depth is set against its mean over eight O, or two atoms of that metal, drawn at random from the perfect cell, and the difference is added to the initial-state shift. A defect's cell is aligned with the perfect one on the levels of the half of the atoms that lie furthest from the defect. The atoms described are any hydroxyl's O, the nearest metal to any H on metal and, where electrons are trapped, the nearby metal or pair of metals whose spheres gain most s electrons in r²SCAN. Beside an H, those must also match the metals that hold the electrons in our DFT code. If that leaves no O or no metal, the most changed one is added, which is that within 4 Å whose 1s level the defect moves most, up or down. An initial-state shift can have the wrong sign beside a defect: in our first 450 or so defects, r²SCAN's hole added 0.4 to 1.0 eV at a hydroxyl, and took 0.3 to 1.0 eV from a metal with trapped electrons, 0.2 ± 0.1 from a hydride's metal and 0.1 ± 0.2 from an O beside a vacancy. Beside a charged defect that was alone, with no free carriers, the shifts would be roughly 0.2 eV higher for each positive charge and lower for each negative one, which can be 100% of them, and that isn't added. The few drawn atoms leave the zero of the shifts with a hole unsure by about 0.04 eV, or 8% of a shift of 0.5 eV. In five defects' cells, a cutoff of 600 eV or four k-points moved r²SCAN's shifts by at most 0.01 eV, or 2% of their mean size. Between gases, such shifts were within about 5% of those of PySCF with all electrons, though each metal had only two or three gases. No larger cell was tried, and no second code has repeated a film. Against hydroxyls' measured O 1s shifts in eight crystalline hydroxides and oxyhydroxides, r²SCAN's were 14% (0.16 eV) off on average, mostly too small, which passes our bar of 25%. LAK's and HSE06's were 12% off. In amorphous InGaZnO₄, ZnGa₂O₄ and ZnAl₂O₄, seven separations of O 1s from a metal's line, less the same in that metal's own oxide, were 92% (0.23 eV) off in r²SCAN, which misses that bar, though the sources themselves scatter by 0.1 to 0.3 eV. The shifts of metal–metal bonds in GaSe and InSe had the right sign and were 33% too small, but are too few for a test. No shift at a vacancy or a hydride was checked."], "members": [{"member": "cell 1, site 118", "note": "Its form is shallow in r²SCAN, and may ionise in a larger cell. Its form is of a sort that in HSE06 is almost never as stable as charge +1, except in Ga-rich films with no In.", "r²SCAN": -1.0}, {"member": "cell 1, site 146", "note": "Its form is of a sort that in HSE06 is almost never as stable as charge +1, except in Ga-rich films with no In.", "r²SCAN": 0.0}, {"member": "cell 1, site 158", "note": "Its form is of a sort that in HSE06 is almost never as stable as charge +1, except in Ga-rich films with no In.", "r²SCAN": 0.0}, {"member": "cell 1, site 88", "note": "Its form is of a sort that in HSE06 is almost never as stable as charge +1, except in Ga-rich films with no In.", "r²SCAN": -1.0}, {"member": "cell 2, site 107", "note": "Its form is shallow in r²SCAN, and may ionise in a larger cell. Its form leaves a lasting rearrangement of the film. Its form is of a sort that in HSE06 is almost never as stable as charge +1, except in Ga-rich films with no In.", "r²SCAN": -2.0}, {"member": "cell 2, site 133", "note": "Its form is shallow in r²SCAN, and may ionise in a larger cell. Its form leaves a lasting rearrangement of the film. Its form lies over another that a wider search found at its site. Its form is of a sort that in HSE06 is almost never as stable as charge +1, except in Ga-rich films with no In.", "r²SCAN": -3.0}, {"member": "cell 2, site 146", "note": "Its form leaves a lasting rearrangement of the film. Its form lies over another that a wider search found at its site. Its form is of a sort that in HSE06 is almost never as stable as charge +1, except in Ga-rich films with no In.", "r²SCAN": -2.0}, {"member": "cell 2, site 146, from a search of the whole cell", "note": "Its form is shallow in r²SCAN, and may ionise in a larger cell. Its form leaves a lasting rearrangement of the film. Its form is of a sort that in HSE06 is almost never as stable as charge +1, except in Ga-rich films with no In.", "r²SCAN": -2.0}, {"member": "cell 2, site 153", "note": "Its form is shallow in r²SCAN, and may ionise in a larger cell. Its form is of a sort that in HSE06 is almost never as stable as charge +1, except in Ga-rich films with no In.", "r²SCAN": -1.0}, {"member": "cell 3, site 101", "note": "Its form is shallow in r²SCAN, and may ionise in a larger cell. Its form is of a sort that in HSE06 is almost never as stable as charge +1, except in Ga-rich films with no In.", "r²SCAN": 0.0}, {"member": "cell 3, site 121", "note": "Its form is of a sort that in HSE06 is almost never as stable as charge +1, except in Ga-rich films with no In.", "r²SCAN": -4.0}, {"member": "cell 3, site 167", "note": "Its form is shallow in r²SCAN, and may ionise in a larger cell. Its form is of a sort that in HSE06 is almost never as stable as charge +1, except in Ga-rich films with no In.", "r²SCAN": -1.0}, {"member": "cell 3, site 91", "note": "Its form is shallow in r²SCAN, and may ionise in a larger cell. Its form is of a sort that in HSE06 is almost never as stable as charge +1, except in Ga-rich films with no In. Its form relaxes to another structure in HSE06.", "r²SCAN": -1.0}, {"member": "cell 4, site 121", "note": "Its form leaves a lasting rearrangement of the film. Its form is of a sort that in HSE06 is almost never as stable as charge +1, except in Ga-rich films with no In.", "r²SCAN": 0.0}, {"member": "cell 4, site 136", "note": "Its form is shallow in r²SCAN, and may ionise in a larger cell. Its form is of a sort that in HSE06 is almost never as stable as charge +1, except in Ga-rich films with no In.", "r²SCAN": 0.0}, {"member": "cell 4, site 79", "note": "Its form is shallow in r²SCAN, and may ionise in a larger cell. Its form lies over another that a wider search found at its site. Its form is of a sort that in HSE06 is almost never as stable as charge +1, except in Ga-rich films with no In.", "r²SCAN": 1.0}, {"member": "cell 4, site 84", "note": "Its form is shallow in r²SCAN, and may ionise in a larger cell. Its form leaves a lasting rearrangement of the film. Its form is of a sort that in HSE06 is almost never as stable as charge +1, except in Ga-rich films with no In.", "r²SCAN": 0.0}, {"member": "cell 5, site 112", "note": "Its form is shallow in r²SCAN, and may ionise in a larger cell. Its form leaves a lasting rearrangement of the film. Its form is of a sort that in HSE06 is almost never as stable as charge +1, except in Ga-rich films with no In.", "r²SCAN": 0.0}, {"member": "cell 5, site 114", "note": "Its form is shallow in r²SCAN, and may ionise in a larger cell. Its form is of a sort that in HSE06 is almost never as stable as charge +1, except in Ga-rich films with no In.", "r²SCAN": -1.0}, {"member": "cell 5, site 122", "note": "Its form leaves a lasting rearrangement of the film. Its form is of a sort that in HSE06 is almost never as stable as charge +1, except in Ga-rich films with no In.", "r²SCAN": 3.0}, {"member": "cell 5, site 145", "note": "Its form leaves a lasting rearrangement of the film. Its form is of a sort that in HSE06 is almost never as stable as charge +1, except in Ga-rich films with no In.", "r²SCAN": 0.0}, {"member": "cell 6, site 100", "note": "Its form is shallow in r²SCAN, and may ionise in a larger cell. Its form leaves a lasting rearrangement of the film. Its form is of a sort that in HSE06 is almost never as stable as charge +1, except in Ga-rich films with no In. Its form relaxes to another structure in HSE06.", "r²SCAN": 0.0}, {"member": "cell 6, site 118", "note": "Its form leaves a lasting rearrangement of the film. Its form is of a sort that in HSE06 is almost never as stable as charge +1, except in Ga-rich films with no In.", "r²SCAN": 0.0}, {"member": "cell 6, site 136", "note": "Its form leaves a lasting rearrangement of the film. Its form is of a sort that in HSE06 is almost never as stable as charge +1, except in Ga-rich films with no In.", "r²SCAN": 0.0}, {"member": "cell 6, site 80", "note": "Its form is of a sort that in HSE06 is almost never as stable as charge +1, except in Ga-rich films with no In.", "r²SCAN": -1.0}, {"member": "cell 7, site 137", "note": "Its form leaves a lasting rearrangement of the film. Its form lies over another that a wider search found at its site. Its form is of a sort that in HSE06 is almost never as stable as charge +1, except in Ga-rich films with no In.", "r²SCAN": 0.0}, {"member": "cell 7, site 145", "note": "Its form leaves a lasting rearrangement of the film. Its form is of a sort that in HSE06 is almost never as stable as charge +1, except in Ga-rich films with no In.", "r²SCAN": 0.0}, {"member": "cell 7, site 154", "note": "Its form is shallow in r²SCAN, and may ionise in a larger cell. Its form leaves a lasting rearrangement of the film. Its form is of a sort that in HSE06 is almost never as stable as charge +1, except in Ga-rich films with no In.", "r²SCAN": 0.0}, {"member": "cell 7, site 73", "note": "Its form leaves a lasting rearrangement of the film. Its form is of a sort that in HSE06 is almost never as stable as charge +1, except in Ga-rich films with no In.", "r²SCAN": 0.0}, {"member": "cell 8, site 107", "note": "Its form lies over another that a wider search found at its site. Its form is of a sort that in HSE06 is almost never as stable as charge +1, except in Ga-rich films with no In.", "r²SCAN": 0.0}, {"member": "cell 8, site 107, from a search of the whole cell", "note": "Its form is of a sort that in HSE06 is almost never as stable as charge +1, except in Ga-rich films with no In.", "r²SCAN": -2.0}, {"member": "cell 8, site 125", "note": "Its form leaves a lasting rearrangement of the film. Its form is of a sort that in HSE06 is almost never as stable as charge +1, except in Ga-rich films with no In.", "r²SCAN": -2.0}, {"member": "cell 8, site 156", "note": "Its form leaves a lasting rearrangement of the film. Its form is of a sort that in HSE06 is almost never as stable as charge +1, except in Ga-rich films with no In.", "r²SCAN": -4.0}, {"member": "cell 8, site 81", "note": "Its form is of a sort that in HSE06 is almost never as stable as charge +1, except in Ga-rich films with no In.", "r²SCAN": -3.0}]}, {"quantity": "the change from the perfect film in the mean initial-state shift of the O other than a hydroxyl's within 4 Å of the defect at charge +1, in eV", "methods_and_checks": ["Plane-wave PAW DFT in VASP 6.6.1, with the potentials In_d, Ga_d_GW, Zn, O and H, at 450 eV, in a periodic amorphous cell of about 72 metal atoms, made self-consistent at the one k-point (¼, ¼, ¼). Each run begins with a rough one in PBEsol, which in a charged cell gives a BRMIX warning, as it starts from neutral atoms. Every run is a single point at a structure that r²SCAN relaxed in our DFT code, in a cell that a learned potential had quenched. A defect's structure is a minimum from a search about one site. It needn't be the lowest there, nor its charge the stable one. The cell has one defect for about 100 O, and a uniform background cancels any charge. Its O are matched to the perfect film's by the least movement, which also names any vacant site, and a distance from the defect is from the nearest of that site and its H. r²SCAN and LAK are meta-GGAs, and HSE06 is a screened hybrid. A shift is a core electron's binding energy, as XPS sees it, less its element's mean in the perfect cell. An initial-state shift has no hole, and is that of the depth of r²SCAN's 1s level, for the metals too. A shift with the hole comes from the cost in total energy of taking an electron from one atom's O 1s, In 3d, Ga 2p or Zn 2p shell and out of the cell, while the valence electrons relax, without spin, and the atoms and the other core electrons are held. That cost less the 1s level's depth is set against its mean over eight O, or two atoms of that metal, drawn at random from the perfect cell, and the difference is added to the initial-state shift. A defect's cell is aligned with the perfect one on the levels of the half of the atoms that lie furthest from the defect. The atoms described are any hydroxyl's O, the nearest metal to any H on metal and, where electrons are trapped, the nearby metal or pair of metals whose spheres gain most s electrons in r²SCAN. Beside an H, those must also match the metals that hold the electrons in our DFT code. If that leaves no O or no metal, the most changed one is added, which is that within 4 Å whose 1s level the defect moves most, up or down. An initial-state shift can have the wrong sign beside a defect: in our first 450 or so defects, r²SCAN's hole added 0.4 to 1.0 eV at a hydroxyl, and took 0.3 to 1.0 eV from a metal with trapped electrons, 0.2 ± 0.1 from a hydride's metal and 0.1 ± 0.2 from an O beside a vacancy. Beside a charged defect that was alone, with no free carriers, the shifts would be roughly 0.2 eV higher for each positive charge and lower for each negative one, which can be 100% of them, and that isn't added. The few drawn atoms leave the zero of the shifts with a hole unsure by about 0.04 eV, or 8% of a shift of 0.5 eV. In five defects' cells, a cutoff of 600 eV or four k-points moved r²SCAN's shifts by at most 0.01 eV, or 2% of their mean size. Between gases, such shifts were within about 5% of those of PySCF with all electrons, though each metal had only two or three gases. No larger cell was tried, and no second code has repeated a film. Against hydroxyls' measured O 1s shifts in eight crystalline hydroxides and oxyhydroxides, r²SCAN's were 14% (0.16 eV) off on average, mostly too small, which passes our bar of 25%. LAK's and HSE06's were 12% off. In amorphous InGaZnO₄, ZnGa₂O₄ and ZnAl₂O₄, seven separations of O 1s from a metal's line, less the same in that metal's own oxide, were 92% (0.23 eV) off in r²SCAN, which misses that bar, though the sources themselves scatter by 0.1 to 0.3 eV. The shifts of metal–metal bonds in GaSe and InSe had the right sign and were 33% too small, but are too few for a test. No shift at a vacancy or a hydride was checked."], "members": [{"member": "cell 1, site 118", "r²SCAN": 0.04}, {"member": "cell 1, site 146"}, {"member": "cell 1, site 158"}, {"member": "cell 1, site 88", "r²SCAN": 0.18}, {"member": "cell 2, site 107", "note": "Its form lies over another that a wider search found at its site.", "r²SCAN": 0.26}, {"member": "cell 2, site 107, from a later search"}, {"member": "cell 2, site 133", "note": "Its form lies over another that a wider search found at its site.", "r²SCAN": -0.02}, {"member": "cell 2, site 146", "r²SCAN": 0.2}, {"member": "cell 2, site 153", "r²SCAN": 0.06}, {"member": "cell 3, site 101", "r²SCAN": 0.2}, {"member": "cell 3, site 121", "note": "Its form leaves a lasting rearrangement of the film. Its form lies over another that a wider search found at its site.", "r²SCAN": 0.05}, {"member": "cell 3, site 167"}, {"member": "cell 3, site 91", "note": "Its form leaves a lasting rearrangement of the film.", "r²SCAN": 0.07}, {"member": "cell 4, site 121", "note": "Its form leaves a lasting rearrangement of the film."}, {"member": "cell 4, site 136", "r²SCAN": 0.09}, {"member": "cell 4, site 79", "note": "Its form leaves a lasting rearrangement of the film. Its form lies over another that a wider search found at its site.", "r²SCAN": 0.06}, {"member": "cell 4, site 79, from a later search", "r²SCAN": 0.09}, {"member": "cell 4, site 84", "note": "Its form leaves a lasting rearrangement of the film. Its form lies over another that a wider search found at its site.", "r²SCAN": 0.08}, {"member": "cell 5, site 112"}, {"member": "cell 5, site 114"}, {"member": "cell 5, site 122", "note": "Its form leaves a lasting rearrangement of the film.", "r²SCAN": 0.03}, {"member": "cell 5, site 145", "note": "Its form lies over another that a wider search found at its site.", "r²SCAN": 0.09}, {"member": "cell 6, site 100", "note": "Its form lies over another that a wider search found at its site."}, {"member": "cell 6, site 118", "r²SCAN": 0.03}, {"member": "cell 6, site 136"}, {"member": "cell 6, site 80", "r²SCAN": 0.19}, {"member": "cell 7, site 137", "note": "Its form leaves a lasting rearrangement of the film.", "r²SCAN": -0.01}, {"member": "cell 7, site 145", "note": "Its form leaves a lasting rearrangement of the film.", "r²SCAN": -0.1}, {"member": "cell 7, site 154", "note": "Its form lies over another that a wider search found at its site.", "r²SCAN": 0.04}, {"member": "cell 7, site 154, from a later search", "note": "Its form leaves a lasting rearrangement of the film.", "r²SCAN": 0.08}, {"member": "cell 7, site 73"}, {"member": "cell 8, site 107", "note": "Its form leaves a lasting rearrangement of the film.", "r²SCAN": 0.09}, {"member": "cell 8, site 125"}, {"member": "cell 8, site 156", "r²SCAN": 0.19}, {"member": "cell 8, site 81", "r²SCAN": 0.18}]}, {"quantity": "the change from the perfect film in the number of the cell's O other than a hydroxyl's with an initial-state shift of over +0.8 eV at charge +1", "methods_and_checks": ["Plane-wave PAW DFT in VASP 6.6.1, with the potentials In_d, Ga_d_GW, Zn, O and H, at 450 eV, in a periodic amorphous cell of about 72 metal atoms, made self-consistent at the one k-point (¼, ¼, ¼). Each run begins with a rough one in PBEsol, which in a charged cell gives a BRMIX warning, as it starts from neutral atoms. Every run is a single point at a structure that r²SCAN relaxed in our DFT code, in a cell that a learned potential had quenched. A defect's structure is a minimum from a search about one site. It needn't be the lowest there, nor its charge the stable one. The cell has one defect for about 100 O, and a uniform background cancels any charge. Its O are matched to the perfect film's by the least movement, which also names any vacant site, and a distance from the defect is from the nearest of that site and its H. r²SCAN and LAK are meta-GGAs, and HSE06 is a screened hybrid. A shift is a core electron's binding energy, as XPS sees it, less its element's mean in the perfect cell. An initial-state shift has no hole, and is that of the depth of r²SCAN's 1s level, for the metals too. A shift with the hole comes from the cost in total energy of taking an electron from one atom's O 1s, In 3d, Ga 2p or Zn 2p shell and out of the cell, while the valence electrons relax, without spin, and the atoms and the other core electrons are held. That cost less the 1s level's depth is set against its mean over eight O, or two atoms of that metal, drawn at random from the perfect cell, and the difference is added to the initial-state shift. A defect's cell is aligned with the perfect one on the levels of the half of the atoms that lie furthest from the defect. The atoms described are any hydroxyl's O, the nearest metal to any H on metal and, where electrons are trapped, the nearby metal or pair of metals whose spheres gain most s electrons in r²SCAN. Beside an H, those must also match the metals that hold the electrons in our DFT code. If that leaves no O or no metal, the most changed one is added, which is that within 4 Å whose 1s level the defect moves most, up or down. An initial-state shift can have the wrong sign beside a defect: in our first 450 or so defects, r²SCAN's hole added 0.4 to 1.0 eV at a hydroxyl, and took 0.3 to 1.0 eV from a metal with trapped electrons, 0.2 ± 0.1 from a hydride's metal and 0.1 ± 0.2 from an O beside a vacancy. Beside a charged defect that was alone, with no free carriers, the shifts would be roughly 0.2 eV higher for each positive charge and lower for each negative one, which can be 100% of them, and that isn't added. The few drawn atoms leave the zero of the shifts with a hole unsure by about 0.04 eV, or 8% of a shift of 0.5 eV. In five defects' cells, a cutoff of 600 eV or four k-points moved r²SCAN's shifts by at most 0.01 eV, or 2% of their mean size. Between gases, such shifts were within about 5% of those of PySCF with all electrons, though each metal had only two or three gases. No larger cell was tried, and no second code has repeated a film. Against hydroxyls' measured O 1s shifts in eight crystalline hydroxides and oxyhydroxides, r²SCAN's were 14% (0.16 eV) off on average, mostly too small, which passes our bar of 25%. LAK's and HSE06's were 12% off. In amorphous InGaZnO₄, ZnGa₂O₄ and ZnAl₂O₄, seven separations of O 1s from a metal's line, less the same in that metal's own oxide, were 92% (0.23 eV) off in r²SCAN, which misses that bar, though the sources themselves scatter by 0.1 to 0.3 eV. The shifts of metal–metal bonds in GaSe and InSe had the right sign and were 33% too small, but are too few for a test. No shift at a vacancy or a hydride was checked."], "members": [{"member": "cell 1, site 118", "r²SCAN": -1.0}, {"member": "cell 1, site 146", "r²SCAN": 0.0}, {"member": "cell 1, site 158", "r²SCAN": 1.0}, {"member": "cell 1, site 88", "r²SCAN": 1.0}, {"member": "cell 2, site 107", "note": "Its form lies over another that a wider search found at its site.", "r²SCAN": 0.0}, {"member": "cell 2, site 107, from a later search", "r²SCAN": 3.0}, {"member": "cell 2, site 133", "note": "Its form lies over another that a wider search found at its site.", "r²SCAN": -3.0}, {"member": "cell 2, site 146", "r²SCAN": 1.0}, {"member": "cell 2, site 153", "r²SCAN": -2.0}, {"member": "cell 3, site 101", "r²SCAN": 0.0}, {"member": "cell 3, site 121", "note": "Its form leaves a lasting rearrangement of the film. Its form lies over another that a wider search found at its site.", "r²SCAN": -2.0}, {"member": "cell 3, site 167", "r²SCAN": -1.0}, {"member": "cell 3, site 91", "note": "Its form leaves a lasting rearrangement of the film.", "r²SCAN": 0.0}, {"member": "cell 4, site 121", "note": "Its form leaves a lasting rearrangement of the film.", "r²SCAN": 0.0}, {"member": "cell 4, site 136", "r²SCAN": 0.0}, {"member": "cell 4, site 79", "note": "Its form leaves a lasting rearrangement of the film. Its form lies over another that a wider search found at its site.", "r²SCAN": 0.0}, {"member": "cell 4, site 79, from a later search", "r²SCAN": 1.0}, {"member": "cell 4, site 84", "note": "Its form leaves a lasting rearrangement of the film. Its form lies over another that a wider search found at its site.", "r²SCAN": 0.0}, {"member": "cell 5, site 112", "r²SCAN": 0.0}, {"member": "cell 5, site 114", "r²SCAN": 3.0}, {"member": "cell 5, site 122", "note": "Its form leaves a lasting rearrangement of the film.", "r²SCAN": 0.0}, {"member": "cell 5, site 145", "note": "Its form lies over another that a wider search found at its site.", "r²SCAN": 1.0}, {"r²SCAN": 1.0}, {"member": "cell 6, site 100", "note": "Its form lies over another that a wider search found at its site.", "r²SCAN": 0.0}, {"member": "cell 6, site 118", "r²SCAN": 0.0}, {"member": "cell 6, site 136", "r²SCAN": 0.0}, {"member": "cell 6, site 80", "r²SCAN": 0.0}, {"member": "cell 7, site 137", "note": "Its form leaves a lasting rearrangement of the film.", "r²SCAN": 0.0}, {"member": "cell 7, site 145", "note": "Its form leaves a lasting rearrangement of the film.", "r²SCAN": 1.0}, {"member": "cell 7, site 154", "note": "Its form lies over another that a wider search found at its site.", "r²SCAN": 0.0}, {"member": "cell 7, site 154, from a later search", "note": "Its form leaves a lasting rearrangement of the film.", "r²SCAN": 0.0}, {"member": "cell 7, site 73", "r²SCAN": 0.0}, {"member": "cell 8, site 107", "note": "Its form leaves a lasting rearrangement of the film.", "r²SCAN": 1.0}, {"member": "cell 8, site 125", "r²SCAN": 1.0}, {"member": "cell 8, site 156", "r²SCAN": 0.0}, {"member": "cell 8, site 81", "r²SCAN": 0.0}]}, {"quantity": "the Ga 2p shift of the nearest metal to an H on metal at charge −1, with the hole, in eV", "methods_and_checks": ["Plane-wave PAW DFT in VASP 6.6.1, with the potentials In_d, Ga_d_GW, Zn, O and H, at 450 eV, in a periodic amorphous cell of about 72 metal atoms, made self-consistent at the one k-point (¼, ¼, ¼). Each run begins with a rough one in PBEsol, which in a charged cell gives a BRMIX warning, as it starts from neutral atoms. Every run is a single point at a structure that r²SCAN relaxed in our DFT code, in a cell that a learned potential had quenched. A defect's structure is a minimum from a search about one site. It needn't be the lowest there, nor its charge the stable one. The cell has one defect for about 100 O, and a uniform background cancels any charge. Its O are matched to the perfect film's by the least movement, which also names any vacant site, and a distance from the defect is from the nearest of that site and its H. r²SCAN and LAK are meta-GGAs, and HSE06 is a screened hybrid. A shift is a core electron's binding energy, as XPS sees it, less its element's mean in the perfect cell. An initial-state shift has no hole, and is that of the depth of r²SCAN's 1s level, for the metals too. A shift with the hole comes from the cost in total energy of taking an electron from one atom's O 1s, In 3d, Ga 2p or Zn 2p shell and out of the cell, while the valence electrons relax, without spin, and the atoms and the other core electrons are held. That cost less the 1s level's depth is set against its mean over eight O, or two atoms of that metal, drawn at random from the perfect cell, and the difference is added to the initial-state shift. A defect's cell is aligned with the perfect one on the levels of the half of the atoms that lie furthest from the defect. The atoms described are any hydroxyl's O, the nearest metal to any H on metal and, where electrons are trapped, the nearby metal or pair of metals whose spheres gain most s electrons in r²SCAN. Beside an H, those must also match the metals that hold the electrons in our DFT code. If that leaves no O or no metal, the most changed one is added, which is that within 4 Å whose 1s level the defect moves most, up or down. An initial-state shift can have the wrong sign beside a defect: in our first 450 or so defects, r²SCAN's hole added 0.4 to 1.0 eV at a hydroxyl, and took 0.3 to 1.0 eV from a metal with trapped electrons, 0.2 ± 0.1 from a hydride's metal and 0.1 ± 0.2 from an O beside a vacancy. Beside a charged defect that was alone, with no free carriers, the shifts would be roughly 0.2 eV higher for each positive charge and lower for each negative one, which can be 100% of them, and that isn't added. The few drawn atoms leave the zero of the shifts with a hole unsure by about 0.04 eV, or 8% of a shift of 0.5 eV. In five defects' cells, a cutoff of 600 eV or four k-points moved r²SCAN's shifts by at most 0.01 eV, or 2% of their mean size. Between gases, such shifts were within about 5% of those of PySCF with all electrons, though each metal had only two or three gases. No larger cell was tried, and no second code has repeated a film. Against hydroxyls' measured O 1s shifts in eight crystalline hydroxides and oxyhydroxides, r²SCAN's were 14% (0.16 eV) off on average, mostly too small, which passes our bar of 25%. LAK's and HSE06's were 12% off. In amorphous InGaZnO₄, ZnGa₂O₄ and ZnAl₂O₄, seven separations of O 1s from a metal's line, less the same in that metal's own oxide, were 92% (0.23 eV) off in r²SCAN, which misses that bar, though the sources themselves scatter by 0.1 to 0.3 eV. The shifts of metal–metal bonds in GaSe and InSe had the right sign and were 33% too small, but are too few for a test. No shift at a vacancy or a hydride was checked."], "members": [{"member": "cell 1, site 118, Ga 38 (3 O and 1 H)", "note": "Its form leaves a lasting rearrangement of the film. Its form is of a sort that usually isn't the lowest at this charge.", "HSE06": -0.26}, {"member": "cell 1, site 146, Ga 38 (3 O and 1 H)", "note": "Its form is of a sort that usually isn't the lowest at this charge.", "r²SCAN": -0.25, "LAK": -0.26, "HSE06": -0.3}, {"member": "cell 1, site 88, Ga 30 (4 O and 1 H)", "note": "Its form is of a sort that usually isn't the lowest at this charge.", "r²SCAN": -0.26, "LAK": -0.2, "HSE06": -0.28}, {"member": "cell 3, site 101, Ga 38 (3 O and 1 H)", "note": "Its form is of a sort that usually isn't the lowest at this charge."}, {"member": "cell 3, site 167, Ga 34 (4 O and 1 H)", "note": "Its form is of a sort that usually isn't the lowest at this charge.", "r²SCAN": -0.32, "LAK": -0.31}, {"note": "Its form is of a sort that usually isn't the lowest at this charge.", "r²SCAN": -0.15, "LAK": -0.15, "HSE06": -0.2}, {"member": "cell 4, site 79, Ga 27 (4 O and 1 H)", "note": "Its form is of a sort that usually isn't the lowest at this charge."}, {"member": "cell 4, site 84, Ga 33 (3 O and 1 H)", "note": "Its form is of a sort that usually isn't the lowest at this charge.", "r²SCAN": -0.57, "HSE06": -0.64}, {"note": "Its form leaves a lasting rearrangement of the film. Its form is of a sort that usually isn't the lowest at this charge.", "r²SCAN": -0.6, "LAK": -0.63, "HSE06": -0.64}, {"member": "cell 7, site 137, Ga 31 (4 O and 1 H)", "note": "Its form is of a sort that usually isn't the lowest at this charge.", "r²SCAN": -0.29, "LAK": -0.3, "HSE06": -0.33}, {"member": "cell 7, site 73, Ga 39 (4 O and 1 H)", "note": "Its form is of a sort that usually isn't the lowest at this charge.", "LAK": 0.18}, {"member": "cell 8, site 156, Ga 44 (4 O and 1 H)", "note": "Its form is of a sort that usually isn't the lowest at this charge.", "r²SCAN": -0.33, "LAK": -0.3, "HSE06": -0.36}]}, {"quantity": "the Ga 2p shift of the most changed metal within 4 Å at charge +1, with the hole, in eV", "methods_and_checks": ["Plane-wave PAW DFT in VASP 6.6.1, with the potentials In_d, Ga_d_GW, Zn, O and H, at 450 eV, in a periodic amorphous cell of about 72 metal atoms, made self-consistent at the one k-point (¼, ¼, ¼). Each run begins with a rough one in PBEsol, which in a charged cell gives a BRMIX warning, as it starts from neutral atoms. Every run is a single point at a structure that r²SCAN relaxed in our DFT code, in a cell that a learned potential had quenched. A defect's structure is a minimum from a search about one site. It needn't be the lowest there, nor its charge the stable one. The cell has one defect for about 100 O, and a uniform background cancels any charge. Its O are matched to the perfect film's by the least movement, which also names any vacant site, and a distance from the defect is from the nearest of that site and its H. r²SCAN and LAK are meta-GGAs, and HSE06 is a screened hybrid. A shift is a core electron's binding energy, as XPS sees it, less its element's mean in the perfect cell. An initial-state shift has no hole, and is that of the depth of r²SCAN's 1s level, for the metals too. A shift with the hole comes from the cost in total energy of taking an electron from one atom's O 1s, In 3d, Ga 2p or Zn 2p shell and out of the cell, while the valence electrons relax, without spin, and the atoms and the other core electrons are held. That cost less the 1s level's depth is set against its mean over eight O, or two atoms of that metal, drawn at random from the perfect cell, and the difference is added to the initial-state shift. A defect's cell is aligned with the perfect one on the levels of the half of the atoms that lie furthest from the defect. The atoms described are any hydroxyl's O, the nearest metal to any H on metal and, where electrons are trapped, the nearby metal or pair of metals whose spheres gain most s electrons in r²SCAN. Beside an H, those must also match the metals that hold the electrons in our DFT code. If that leaves no O or no metal, the most changed one is added, which is that within 4 Å whose 1s level the defect moves most, up or down. An initial-state shift can have the wrong sign beside a defect: in our first 450 or so defects, r²SCAN's hole added 0.4 to 1.0 eV at a hydroxyl, and took 0.3 to 1.0 eV from a metal with trapped electrons, 0.2 ± 0.1 from a hydride's metal and 0.1 ± 0.2 from an O beside a vacancy. Beside a charged defect that was alone, with no free carriers, the shifts would be roughly 0.2 eV higher for each positive charge and lower for each negative one, which can be 100% of them, and that isn't added. The few drawn atoms leave the zero of the shifts with a hole unsure by about 0.04 eV, or 8% of a shift of 0.5 eV. In five defects' cells, a cutoff of 600 eV or four k-points moved r²SCAN's shifts by at most 0.01 eV, or 2% of their mean size. Between gases, such shifts were within about 5% of those of PySCF with all electrons, though each metal had only two or three gases. No larger cell was tried, and no second code has repeated a film. Against hydroxyls' measured O 1s shifts in eight crystalline hydroxides and oxyhydroxides, r²SCAN's were 14% (0.16 eV) off on average, mostly too small, which passes our bar of 25%. LAK's and HSE06's were 12% off. In amorphous InGaZnO₄, ZnGa₂O₄ and ZnAl₂O₄, seven separations of O 1s from a metal's line, less the same in that metal's own oxide, were 92% (0.23 eV) off in r²SCAN, which misses that bar, though the sources themselves scatter by 0.1 to 0.3 eV. The shifts of metal–metal bonds in GaSe and InSe had the right sign and were 33% too small, but are too few for a test. No shift at a vacancy or a hydride was checked."], "members": [{"member": "cell 1, site 118, Ga 39 (5 O)", "r²SCAN": 0.3, "HSE06": 0.28}, {"member": "cell 1, site 88, Ga 41 (4 O)"}, {"member": "cell 2, site 107, Ga 35 (4 O)", "note": "Its form lies over another that a wider search found at its site.", "r²SCAN": 0.63, "LAK": 0.66, "HSE06": 0.63}, {"member": "cell 2, site 107, from a later search, Ga 35 (5 O)", "r²SCAN": 0.49, "LAK": 0.55, "HSE06": 0.49}, {"member": "cell 2, site 153, Ga 45 (4 O)", "r²SCAN": -0.08, "LAK": -0.08}, {"member": "cell 3, site 121, Ga 47 (4 O)", "note": "Its form leaves a lasting rearrangement of the film. Its form lies over another that a wider search found at its site.", "r²SCAN": 0.6}, {"r²SCAN": 0.28, "LAK": 0.26, "HSE06": 0.28}, {"member": "cell 4, site 79, from a later search, Ga 39 (4 O)", "r²SCAN": 0.45, "LAK": 0.47, "HSE06": 0.44}, {"r²SCAN": 0.28, "LAK": 0.29, "HSE06": 0.3}, {"r²SCAN": 0.32}, {"r²SCAN": 0.23, "HSE06": 0.25}, {"member": "cell 8, site 125, Ga 43 (4 O)", "LAK": 0.43, "HSE06": 0.44}, {"member": "cell 8, site 156, Ga 35 (4 O)", "r²SCAN": 0.54, "LAK": 0.56, "HSE06": 0.56}, {"member": "cell 8, site 81, Ga 34 (5 O)", "r²SCAN": 0.02, "LAK": 0.04, "HSE06": 0.04}]}, {"quantity": "the In 3d shift of a metal with a share of the trapped electrons at charge −1 (with two electrons trapped on metals), with the hole, in eV", "methods_and_checks": ["Plane-wave PAW DFT in VASP 6.6.1, with the potentials In_d, Ga_d_GW, Zn, O and H, at 450 eV, in a periodic amorphous cell of about 72 metal atoms, made self-consistent at the one k-point (¼, ¼, ¼). Each run begins with a rough one in PBEsol, which in a charged cell gives a BRMIX warning, as it starts from neutral atoms. Every run is a single point at a structure that r²SCAN relaxed in our DFT code, in a cell that a learned potential had quenched. A defect's structure is a minimum from a search about one site. It needn't be the lowest there, nor its charge the stable one. The cell has one defect for about 100 O, and a uniform background cancels any charge. Its O are matched to the perfect film's by the least movement, which also names any vacant site, and a distance from the defect is from the nearest of that site and its H. r²SCAN and LAK are meta-GGAs, and HSE06 is a screened hybrid. A shift is a core electron's binding energy, as XPS sees it, less its element's mean in the perfect cell. An initial-state shift has no hole, and is that of the depth of r²SCAN's 1s level, for the metals too. A shift with the hole comes from the cost in total energy of taking an electron from one atom's O 1s, In 3d, Ga 2p or Zn 2p shell and out of the cell, while the valence electrons relax, without spin, and the atoms and the other core electrons are held. That cost less the 1s level's depth is set against its mean over eight O, or two atoms of that metal, drawn at random from the perfect cell, and the difference is added to the initial-state shift. A defect's cell is aligned with the perfect one on the levels of the half of the atoms that lie furthest from the defect. The atoms described are any hydroxyl's O, the nearest metal to any H on metal and, where electrons are trapped, the nearby metal or pair of metals whose spheres gain most s electrons in r²SCAN. Beside an H, those must also match the metals that hold the electrons in our DFT code. If that leaves no O or no metal, the most changed one is added, which is that within 4 Å whose 1s level the defect moves most, up or down. An initial-state shift can have the wrong sign beside a defect: in our first 450 or so defects, r²SCAN's hole added 0.4 to 1.0 eV at a hydroxyl, and took 0.3 to 1.0 eV from a metal with trapped electrons, 0.2 ± 0.1 from a hydride's metal and 0.1 ± 0.2 from an O beside a vacancy. Beside a charged defect that was alone, with no free carriers, the shifts would be roughly 0.2 eV higher for each positive charge and lower for each negative one, which can be 100% of them, and that isn't added. The few drawn atoms leave the zero of the shifts with a hole unsure by about 0.04 eV, or 8% of a shift of 0.5 eV. In five defects' cells, a cutoff of 600 eV or four k-points moved r²SCAN's shifts by at most 0.01 eV, or 2% of their mean size. Between gases, such shifts were within about 5% of those of PySCF with all electrons, though each metal had only two or three gases. No larger cell was tried, and no second code has repeated a film. Against hydroxyls' measured O 1s shifts in eight crystalline hydroxides and oxyhydroxides, r²SCAN's were 14% (0.16 eV) off on average, mostly too small, which passes our bar of 25%. LAK's and HSE06's were 12% off. In amorphous InGaZnO₄, ZnGa₂O₄ and ZnAl₂O₄, seven separations of O 1s from a metal's line, less the same in that metal's own oxide, were 92% (0.23 eV) off in r²SCAN, which misses that bar, though the sources themselves scatter by 0.1 to 0.3 eV. The shifts of metal–metal bonds in GaSe and InSe had the right sign and were 33% too small, but are too few for a test. No shift at a vacancy or a hydride was checked."], "members": [{"member": "cell 1, site 118, In 13 (4 O)", "note": "Its form is shallow in r²SCAN, and may ionise in a larger cell. Its form is of a sort that in HSE06 is almost never as stable as charge +1, except in Ga-rich films with no In.", "r²SCAN": -0.54, "LAK": -0.57}, {"member": "cell 1, site 118, In 17 (4 O)", "note": "Its form is shallow in r²SCAN, and may ionise in a larger cell. Its form is of a sort that in HSE06 is almost never as stable as charge +1, except in Ga-rich films with no In.", "LAK": -0.81, "HSE06": -0.85}, {"member": "cell 1, site 158, In 7 (4 O)", "note": "Its form is of a sort that in HSE06 is almost never as stable as charge +1, except in Ga-rich films with no In.", "LAK": -0.2, "HSE06": -0.25}, {"member": "cell 1, site 88, In 16 (3 O)", "note": "Its form is of a sort that in HSE06 is almost never as stable as charge +1, except in Ga-rich films with no In.", "r²SCAN": -0.57, "LAK": -0.6}, {"member": "cell 1, site 88, In 22 (5 O)", "note": "Its form is of a sort that in HSE06 is almost never as stable as charge +1, except in Ga-rich films with no In.", "r²SCAN": -0.33, "LAK": -0.36, "HSE06": -0.39}, {"member": "cell 2, site 107, In 14 (2 O)", "note": "Its form is shallow in r²SCAN, and may ionise in a larger cell. Its form leaves a lasting rearrangement of the film. Its form is of a sort that in HSE06 is almost never as stable as charge +1, except in Ga-rich films with no In.", "r²SCAN": -0.81, "HSE06": -0.92}, {"member": "cell 2, site 133, In 23 (3 O)", "note": "Its form is shallow in r²SCAN, and may ionise in a larger cell. Its form leaves a lasting rearrangement of the film. Its form lies over another that a wider search found at its site. Its form is of a sort that in HSE06 is almost never as stable as charge +1, except in Ga-rich films with no In.", "r²SCAN": -0.26, "HSE06": -0.33}, {"member": "cell 2, site 146, In 21 (3 O)", "note": "Its form leaves a lasting rearrangement of the film. Its form lies over another that a wider search found at its site. Its form is of a sort that in HSE06 is almost never as stable as charge +1, except in Ga-rich films with no In.", "r²SCAN": -0.47, "HSE06": -0.55}, {"member": "cell 2, site 146, from a search of the whole cell, In 21 (4 O)", "note": "Its form is shallow in r²SCAN, and may ionise in a larger cell. Its form leaves a lasting rearrangement of the film. Its form is of a sort that in HSE06 is almost never as stable as charge +1, except in Ga-rich films with no In.", "r²SCAN": -0.58, "LAK": -0.55}, {"member": "cell 2, site 153, In 23 (4 O)", "note": "Its form is shallow in r²SCAN, and may ionise in a larger cell. Its form is of a sort that in HSE06 is almost never as stable as charge +1, except in Ga-rich films with no In.", "HSE06": -0.9}, {"member": "cell 3, site 121, In 1 (4 O)", "note": "Its form is of a sort that in HSE06 is almost never as stable as charge +1, except in Ga-rich films with no In.", "r²SCAN": -0.39, "LAK": -0.44, "HSE06": -0.45}, {"member": "cell 3, site 121, In 2 (4 O)", "note": "Its form is of a sort that in HSE06 is almost never as stable as charge +1, except in Ga-rich films with no In.", "r²SCAN": -0.32, "LAK": -0.32}, {"member": "cell 3, site 167, In 5 (4 O)", "note": "Its form is shallow in r²SCAN, and may ionise in a larger cell. Its form is of a sort that in HSE06 is almost never as stable as charge +1, except in Ga-rich films with no In.", "r²SCAN": -0.85, "LAK": -0.8, "HSE06": -1.0}, {"member": "cell 3, site 91, In 21 (5 O)", "note": "Its form is shallow in r²SCAN, and may ionise in a larger cell. Its form is of a sort that in HSE06 is almost never as stable as charge +1, except in Ga-rich films with no In. Its form relaxes to another structure in HSE06.", "r²SCAN": -0.85, "LAK": -0.85, "HSE06": -1.08}, {"member": "cell 4, site 121, In 2 (3 O)", "note": "Its form leaves a lasting rearrangement of the film. Its form is of a sort that in HSE06 is almost never as stable as charge +1, except in Ga-rich films with no In.", "r²SCAN": -0.18, "HSE06": -0.23}, {"note": "Its form is shallow in r²SCAN, and may ionise in a larger cell. Its form is of a sort that in HSE06 is almost never as stable as charge +1, except in Ga-rich films with no In."}, {"note": "Its form is shallow in r²SCAN, and may ionise in a larger cell. Its form is of a sort that in HSE06 is almost never as stable as charge +1, except in Ga-rich films with no In."}, {"member": "cell 4, site 79, In 15 (4 O)", "note": "Its form is shallow in r²SCAN, and may ionise in a larger cell. Its form lies over another that a wider search found at its site. Its form is of a sort that in HSE06 is almost never as stable as charge +1, except in Ga-rich films with no In.", "r²SCAN": -0.28, "LAK": -0.33}, {"member": "cell 4, site 79, In 4 (3 O)", "note": "Its form is shallow in r²SCAN, and may ionise in a larger cell. Its form lies over another that a wider search found at its site. Its form is of a sort that in HSE06 is almost never as stable as charge +1, except in Ga-rich films with no In.", "r²SCAN": 0.08, "LAK": 0.08, "HSE06": 0.06}, {"member": "cell 4, site 84, In 20 (3 O)", "note": "Its form is shallow in r²SCAN, and may ionise in a larger cell. Its form leaves a lasting rearrangement of the film. Its form is of a sort that in HSE06 is almost never as stable as charge +1, except in Ga-rich films with no In.", "r²SCAN": -0.53, "LAK": -0.57, "HSE06": -0.63}, {"note": "Its form is shallow in r²SCAN, and may ionise in a larger cell. Its form leaves a lasting rearrangement of the film. Its form is of a sort that in HSE06 is almost never as stable as charge +1, except in Ga-rich films with no In."}, {"note": "Its form is shallow in r²SCAN, and may ionise in a larger cell. Its form is of a sort that in HSE06 is almost never as stable as charge +1, except in Ga-rich films with no In."}, {"member": "cell 5, site 122, In 1 (4 O)", "note": "Its form leaves a lasting rearrangement of the film. Its form is of a sort that in HSE06 is almost never as stable as charge +1, except in Ga-rich films with no In.", "r²SCAN": -0.41, "LAK": -0.41, "HSE06": -0.47}, {"note": "Its form leaves a lasting rearrangement of the film. Its form is of a sort that in HSE06 is almost never as stable as charge +1, except in Ga-rich films with no In.", "r²SCAN": -0.06, "LAK": -0.1, "HSE06": -0.06}, {"member": "cell 6, site 100, In 7 (3 O)", "note": "Its form is shallow in r²SCAN, and may ionise in a larger cell. Its form leaves a lasting rearrangement of the film. Its form is of a sort that in HSE06 is almost never as stable as charge +1, except in Ga-rich films with no In. Its form relaxes to another structure in HSE06.", "LAK": -0.7, "HSE06": -0.86}, {"member": "cell 6, site 118, In 14 (3 O)", "note": "Its form leaves a lasting rearrangement of the film. Its form is of a sort that in HSE06 is almost never as stable as charge +1, except in Ga-rich films with no In.", "r²SCAN": -0.15, "LAK": -0.2, "HSE06": -0.18}, {"note": "Its form leaves a lasting rearrangement of the film. Its form is of a sort that in HSE06 is almost never as stable as charge +1, except in Ga-rich films with no In.", "r²SCAN": 0.04, "LAK": 0.02, "HSE06": 0.02}, {"member": "cell 7, site 137, In 21 (3 O)", "note": "Its form leaves a lasting rearrangement of the film. Its form lies over another that a wider search found at its site. Its form is of a sort that in HSE06 is almost never as stable as charge +1, except in Ga-rich films with no In.", "LAK": -0.33, "HSE06": -0.41}, {"note": "Its form leaves a lasting rearrangement of the film. Its form is of a sort that in HSE06 is almost never as stable as charge +1, except in Ga-rich films with no In.", "r²SCAN": -0.18, "HSE06": -0.25}, {"member": "cell 7, site 154, In 8 (4 O)", "note": "Its form is shallow in r²SCAN, and may ionise in a larger cell. Its form leaves a lasting rearrangement of the film. Its form is of a sort that in HSE06 is almost never as stable as charge +1, except in Ga-rich films with no In.", "r²SCAN": -0.63, "LAK": -0.63}, {"member": "cell 8, site 107, In 18 (3 O)", "note": "Its form lies over another that a wider search found at its site. Its form is of a sort that in HSE06 is almost never as stable as charge +1, except in Ga-rich films with no In.", "r²SCAN": -0.55, "LAK": -0.58, "HSE06": -0.63}, {"member": "cell 8, site 107, from a search of the whole cell, In 18 (4 O)", "note": "Its form is of a sort that in HSE06 is almost never as stable as charge +1, except in Ga-rich films with no In.", "r²SCAN": -0.36, "LAK": -0.41, "HSE06": -0.41}, {"member": "cell 8, site 107, from a search of the whole cell, In 2 (4 O)", "note": "Its form is of a sort that in HSE06 is almost never as stable as charge +1, except in Ga-rich films with no In.", "r²SCAN": 0.06, "LAK": 0.01, "HSE06": 0.0}, {"member": "cell 8, site 125, In 20 (4 O)", "note": "Its form leaves a lasting rearrangement of the film. Its form is of a sort that in HSE06 is almost never as stable as charge +1, except in Ga-rich films with no In.", "r²SCAN": -0.36, "HSE06": -0.43}, {"member": "cell 8, site 125, In 7 (5 O)", "note": "Its form leaves a lasting rearrangement of the film. Its form is of a sort that in HSE06 is almost never as stable as charge +1, except in Ga-rich films with no In.", "r²SCAN": -0.23, "LAK": -0.3, "HSE06": -0.31}, {"member": "cell 8, site 156, In 6 (3 O)", "note": "Its form leaves a lasting rearrangement of the film. Its form is of a sort that in HSE06 is almost never as stable as charge +1, except in Ga-rich films with no In.", "r²SCAN": -0.23, "LAK": -0.25, "HSE06": -0.28}, {"member": "cell 8, site 81, In 13 (4 O)", "note": "Its form is of a sort that in HSE06 is almost never as stable as charge +1, except in Ga-rich films with no In."}, {"member": "cell 8, site 81, In 14 (4 O)", "note": "Its form is of a sort that in HSE06 is almost never as stable as charge +1, except in Ga-rich films with no In."}]}, {"quantity": "the O 1s shift of a hydroxyl's O at charge −1 (with two electrons trapped on metals), with the hole, in eV", "methods_and_checks": ["Plane-wave PAW DFT in VASP 6.6.1, with the potentials In_d, Ga_d_GW, Zn, O and H, at 450 eV, in a periodic amorphous cell of about 72 metal atoms, made self-consistent at the one k-point (¼, ¼, ¼). Each run begins with a rough one in PBEsol, which in a charged cell gives a BRMIX warning, as it starts from neutral atoms. Every run is a single point at a structure that r²SCAN relaxed in our DFT code, in a cell that a learned potential had quenched. A defect's structure is a minimum from a search about one site. It needn't be the lowest there, nor its charge the stable one. The cell has one defect for about 100 O, and a uniform background cancels any charge. Its O are matched to the perfect film's by the least movement, which also names any vacant site, and a distance from the defect is from the nearest of that site and its H. r²SCAN and LAK are meta-GGAs, and HSE06 is a screened hybrid. A shift is a core electron's binding energy, as XPS sees it, less its element's mean in the perfect cell. An initial-state shift has no hole, and is that of the depth of r²SCAN's 1s level, for the metals too. A shift with the hole comes from the cost in total energy of taking an electron from one atom's O 1s, In 3d, Ga 2p or Zn 2p shell and out of the cell, while the valence electrons relax, without spin, and the atoms and the other core electrons are held. That cost less the 1s level's depth is set against its mean over eight O, or two atoms of that metal, drawn at random from the perfect cell, and the difference is added to the initial-state shift. A defect's cell is aligned with the perfect one on the levels of the half of the atoms that lie furthest from the defect. The atoms described are any hydroxyl's O, the nearest metal to any H on metal and, where electrons are trapped, the nearby metal or pair of metals whose spheres gain most s electrons in r²SCAN. Beside an H, those must also match the metals that hold the electrons in our DFT code. If that leaves no O or no metal, the most changed one is added, which is that within 4 Å whose 1s level the defect moves most, up or down. An initial-state shift can have the wrong sign beside a defect: in our first 450 or so defects, r²SCAN's hole added 0.4 to 1.0 eV at a hydroxyl, and took 0.3 to 1.0 eV from a metal with trapped electrons, 0.2 ± 0.1 from a hydride's metal and 0.1 ± 0.2 from an O beside a vacancy. Beside a charged defect that was alone, with no free carriers, the shifts would be roughly 0.2 eV higher for each positive charge and lower for each negative one, which can be 100% of them, and that isn't added. The few drawn atoms leave the zero of the shifts with a hole unsure by about 0.04 eV, or 8% of a shift of 0.5 eV. In five defects' cells, a cutoff of 600 eV or four k-points moved r²SCAN's shifts by at most 0.01 eV, or 2% of their mean size. Between gases, such shifts were within about 5% of those of PySCF with all electrons, though each metal had only two or three gases. No larger cell was tried, and no second code has repeated a film. Against hydroxyls' measured O 1s shifts in eight crystalline hydroxides and oxyhydroxides, r²SCAN's were 14% (0.16 eV) off on average, mostly too small, which passes our bar of 25%. LAK's and HSE06's were 12% off. In amorphous InGaZnO₄, ZnGa₂O₄ and ZnAl₂O₄, seven separations of O 1s from a metal's line, less the same in that metal's own oxide, were 92% (0.23 eV) off in r²SCAN, which misses that bar, though the sources themselves scatter by 0.1 to 0.3 eV. The shifts of metal–metal bonds in GaSe and InSe had the right sign and were 33% too small, but are too few for a test. No shift at a vacancy or a hydride was checked."], "members": [{"member": "cell 1, site 118, O 122 (In2)", "note": "Its form is shallow in r²SCAN, and may ionise in a larger cell. Its form is of a sort that in HSE06 is almost never as stable as charge +1, except in Ga-rich films with no In.", "r²SCAN": 0.49, "LAK": 0.64, "HSE06": 0.44}, {"member": "cell 1, site 146, O 157 (GaZn2)", "note": "Its form is of a sort that in HSE06 is almost never as stable as charge +1, except in Ga-rich films with no In.", "r²SCAN": 1.57}, {"note": "Its form is of a sort that in HSE06 is almost never as stable as charge +1, except in Ga-rich films with no In.", "r²SCAN": 0.98, "LAK": 1.07, "HSE06": 0.97}, {"member": "cell 1, site 88, O 81 (Ga)", "note": "Its form is of a sort that in HSE06 is almost never as stable as charge +1, except in Ga-rich films with no In.", "LAK": 0.81, "HSE06": 0.66}, {"member": "cell 2, site 107, O 107 (Ga2)", "note": "Its form is shallow in r²SCAN, and may ionise in a larger cell. Its form leaves a lasting rearrangement of the film. Its form is of a sort that in HSE06 is almost never as stable as charge +1, except in Ga-rich films with no In.", "r²SCAN": 0.93, "LAK": 1.04, "HSE06": 0.92}, {"member": "cell 2, site 133, O 143 (In2Zn)", "note": "Its form is shallow in r²SCAN, and may ionise in a larger cell. Its form leaves a lasting rearrangement of the film. Its form lies over another that a wider search found at its site. Its form is of a sort that in HSE06 is almost never as stable as charge +1, except in Ga-rich films with no In.", "r²SCAN": 0.41, "LAK": 0.53, "HSE06": 0.39}, {"member": "cell 2, site 146, O 156 (In3)", "note": "Its form leaves a lasting rearrangement of the film. Its form lies over another that a wider search found at its site. Its form is of a sort that in HSE06 is almost never as stable as charge +1, except in Ga-rich films with no In.", "r²SCAN": 1.8, "LAK": 1.94, "HSE06": 1.82}, {"member": "cell 2, site 146, from a search of the whole cell, O 88 (In2Zn)", "note": "Its form is shallow in r²SCAN, and may ionise in a larger cell. Its form leaves a lasting rearrangement of the film. Its form is of a sort that in HSE06 is almost never as stable as charge +1, except in Ga-rich films with no In.", "r²SCAN": 0.89, "HSE06": 0.86}, {"member": "cell 2, site 153, O 73 (InZn2)", "note": "Its form is shallow in r²SCAN, and may ionise in a larger cell. Its form is of a sort that in HSE06 is almost never as stable as charge +1, except in Ga-rich films with no In.", "LAK": 0.85}, {"member": "cell 3, site 101, O 147 (In2)", "note": "Its form is shallow in r²SCAN, and may ionise in a larger cell. Its form is of a sort that in HSE06 is almost never as stable as charge +1, except in Ga-rich films with no In.", "LAK": 0.7, "HSE06": 0.56}, {"member": "cell 3, site 121, O 164 (In2Zn)", "note": "Its form is of a sort that in HSE06 is almost never as stable as charge +1, except in Ga-rich films with no In.", "LAK": 1.35}, {"member": "cell 3, site 167, O 155 (In3)", "note": "Its form is shallow in r²SCAN, and may ionise in a larger cell. Its form is of a sort that in HSE06 is almost never as stable as charge +1, except in Ga-rich films with no In.", "r²SCAN": 0.47, "LAK": 0.55, "HSE06": 0.41}, {"member": "cell 3, site 91, O 83 (InGaZn)", "note": "Its form is shallow in r²SCAN, and may ionise in a larger cell. Its form is of a sort that in HSE06 is almost never as stable as charge +1, except in Ga-rich films with no In. Its form relaxes to another structure in HSE06.", "r²SCAN": 1.54, "LAK": 1.63, "HSE06": 1.47}, {"member": "cell 4, site 121, O 125 (GaZn)", "note": "Its form leaves a lasting rearrangement of the film. Its form is of a sort that in HSE06 is almost never as stable as charge +1, except in Ga-rich films with no In.", "r²SCAN": 0.99, "LAK": 1.11, "HSE06": 0.98}, {"note": "Its form is shallow in r²SCAN, and may ionise in a larger cell. Its form is of a sort that in HSE06 is almost never as stable as charge +1, except in Ga-rich films with no In."}, {"member": "cell 4, site 79, O 122 (In2)", "note": "Its form is shallow in r²SCAN, and may ionise in a larger cell. Its form lies over another that a wider search found at its site. Its form is of a sort that in HSE06 is almost never as stable as charge +1, except in Ga-rich films with no In.", "r²SCAN": 0.0, "LAK": 0.09, "HSE06": -0.04}, {"member": "cell 4, site 84, O 78 (Ga2Zn)", "note": "Its form is shallow in r²SCAN, and may ionise in a larger cell. Its form leaves a lasting rearrangement of the film. Its form is of a sort that in HSE06 is almost never as stable as charge +1, except in Ga-rich films with no In.", "r²SCAN": 2.07, "LAK": 2.21, "HSE06": 2.12}, {"note": "Its form is shallow in r²SCAN, and may ionise in a larger cell. Its form leaves a lasting rearrangement of the film. Its form is of a sort that in HSE06 is almost never as stable as charge +1, except in Ga-rich films with no In."}, {"note": "Its form is shallow in r²SCAN, and may ionise in a larger cell. Its form is of a sort that in HSE06 is almost never as stable as charge +1, except in Ga-rich films with no In.", "r²SCAN": 1.86, "LAK": 1.98, "HSE06": 1.86}, {"member": "cell 5, site 122, O 88 (InGaZn)", "note": "Its form leaves a lasting rearrangement of the film. Its form is of a sort that in HSE06 is almost never as stable as charge +1, except in Ga-rich films with no In.", "r²SCAN": 1.96, "LAK": 2.08, "HSE06": 1.99}, {"note": "Its form leaves a lasting rearrangement of the film. Its form is of a sort that in HSE06 is almost never as stable as charge +1, except in Ga-rich films with no In.", "LAK": 1.36}, {"member": "cell 6, site 100, O 122 (In2Zn)", "note": "Its form is shallow in r²SCAN, and may ionise in a larger cell. Its form leaves a lasting rearrangement of the film. Its form is of a sort that in HSE06 is almost never as stable as charge +1, except in Ga-rich films with no In. Its form relaxes to another structure in HSE06.", "r²SCAN": 1.06, "HSE06": 1.03}, {"member": "cell 6, site 118, O 82 (InZn2)", "note": "Its form leaves a lasting rearrangement of the film. Its form is of a sort that in HSE06 is almost never as stable as charge +1, except in Ga-rich films with no In.", "r²SCAN": 1.44, "LAK": 1.57, "HSE06": 1.45}, {"note": "Its form leaves a lasting rearrangement of the film. Its form is of a sort that in HSE06 is almost never as stable as charge +1, except in Ga-rich films with no In.", "r²SCAN": 1.0, "LAK": 1.18, "HSE06": 1.01}, {"member": "cell 6, site 80, O 77 (In2)", "note": "Its form is of a sort that in HSE06 is almost never as stable as charge +1, except in Ga-rich films with no In.", "LAK": 0.38, "HSE06": 0.23}, {"member": "cell 7, site 137, O 102 (In2Zn)", "note": "Its form leaves a lasting rearrangement of the film. Its form lies over another that a wider search found at its site. Its form is of a sort that in HSE06 is almost never as stable as charge +1, except in Ga-rich films with no In.", "r²SCAN": 1.08, "HSE06": 1.08}, {"note": "Its form leaves a lasting rearrangement of the film. Its form is of a sort that in HSE06 is almost never as stable as charge +1, except in Ga-rich films with no In.", "LAK": 1.08, "HSE06": 0.98}, {"member": "cell 7, site 154, O 154 (InGa)", "note": "Its form is shallow in r²SCAN, and may ionise in a larger cell. Its form leaves a lasting rearrangement of the film. Its form is of a sort that in HSE06 is almost never as stable as charge +1, except in Ga-rich films with no In.", "r²SCAN": 1.47, "LAK": 1.57, "HSE06": 1.46}, {"member": "cell 7, site 73, O 128 (In2Ga)", "note": "Its form leaves a lasting rearrangement of the film. Its form is of a sort that in HSE06 is almost never as stable as charge +1, except in Ga-rich films with no In.", "r²SCAN": 1.0, "HSE06": 1.02}, {"member": "cell 8, site 107, O 116 (InZn2)", "note": "Its form lies over another that a wider search found at its site. Its form is of a sort that in HSE06 is almost never as stable as charge +1, except in Ga-rich films with no In.", "r²SCAN": 1.46, "LAK": 1.52, "HSE06": 1.4}, {"member": "cell 8, site 107, from a search of the whole cell, O 116 (InZn2)", "note": "Its form is of a sort that in HSE06 is almost never as stable as charge +1, except in Ga-rich films with no In.", "r²SCAN": 1.57, "LAK": 1.64, "HSE06": 1.52}, {"member": "cell 8, site 125, O 164 (Ga2Zn)", "note": "Its form leaves a lasting rearrangement of the film. Its form is of a sort that in HSE06 is almost never as stable as charge +1, except in Ga-rich films with no In.", "HSE06": 1.65}, {"member": "cell 8, site 156, O 111 (InGaZn)", "note": "Its form leaves a lasting rearrangement of the film. Its form is of a sort that in HSE06 is almost never as stable as charge +1, except in Ga-rich films with no In.", "r²SCAN": 1.53, "LAK": 1.63}, {"member": "cell 8, site 81, O 82 (In4)", "note": "Its form is of a sort that in HSE06 is almost never as stable as charge +1, except in Ga-rich films with no In.", "r²SCAN": 1.0}]}, {"quantity": "the O 1s shift of the most changed O within 4 Å at charge −1, with the hole, in eV", "methods_and_checks": ["Plane-wave PAW DFT in VASP 6.6.1, with the potentials In_d, Ga_d_GW, Zn, O and H, at 450 eV, in a periodic amorphous cell of about 72 metal atoms, made self-consistent at the one k-point (¼, ¼, ¼). Each run begins with a rough one in PBEsol, which in a charged cell gives a BRMIX warning, as it starts from neutral atoms. Every run is a single point at a structure that r²SCAN relaxed in our DFT code, in a cell that a learned potential had quenched. A defect's structure is a minimum from a search about one site. It needn't be the lowest there, nor its charge the stable one. The cell has one defect for about 100 O, and a uniform background cancels any charge. Its O are matched to the perfect film's by the least movement, which also names any vacant site, and a distance from the defect is from the nearest of that site and its H. r²SCAN and LAK are meta-GGAs, and HSE06 is a screened hybrid. A shift is a core electron's binding energy, as XPS sees it, less its element's mean in the perfect cell. An initial-state shift has no hole, and is that of the depth of r²SCAN's 1s level, for the metals too. A shift with the hole comes from the cost in total energy of taking an electron from one atom's O 1s, In 3d, Ga 2p or Zn 2p shell and out of the cell, while the valence electrons relax, without spin, and the atoms and the other core electrons are held. That cost less the 1s level's depth is set against its mean over eight O, or two atoms of that metal, drawn at random from the perfect cell, and the difference is added to the initial-state shift. A defect's cell is aligned with the perfect one on the levels of the half of the atoms that lie furthest from the defect. The atoms described are any hydroxyl's O, the nearest metal to any H on metal and, where electrons are trapped, the nearby metal or pair of metals whose spheres gain most s electrons in r²SCAN. Beside an H, those must also match the metals that hold the electrons in our DFT code. If that leaves no O or no metal, the most changed one is added, which is that within 4 Å whose 1s level the defect moves most, up or down. An initial-state shift can have the wrong sign beside a defect: in our first 450 or so defects, r²SCAN's hole added 0.4 to 1.0 eV at a hydroxyl, and took 0.3 to 1.0 eV from a metal with trapped electrons, 0.2 ± 0.1 from a hydride's metal and 0.1 ± 0.2 from an O beside a vacancy. Beside a charged defect that was alone, with no free carriers, the shifts would be roughly 0.2 eV higher for each positive charge and lower for each negative one, which can be 100% of them, and that isn't added. The few drawn atoms leave the zero of the shifts with a hole unsure by about 0.04 eV, or 8% of a shift of 0.5 eV. In five defects' cells, a cutoff of 600 eV or four k-points moved r²SCAN's shifts by at most 0.01 eV, or 2% of their mean size. Between gases, such shifts were within about 5% of those of PySCF with all electrons, though each metal had only two or three gases. No larger cell was tried, and no second code has repeated a film. Against hydroxyls' measured O 1s shifts in eight crystalline hydroxides and oxyhydroxides, r²SCAN's were 14% (0.16 eV) off on average, mostly too small, which passes our bar of 25%. LAK's and HSE06's were 12% off. In amorphous InGaZnO₄, ZnGa₂O₄ and ZnAl₂O₄, seven separations of O 1s from a metal's line, less the same in that metal's own oxide, were 92% (0.23 eV) off in r²SCAN, which misses that bar, though the sources themselves scatter by 0.1 to 0.3 eV. The shifts of metal–metal bonds in GaSe and InSe had the right sign and were 33% too small, but are too few for a test. No shift at a vacancy or a hydride was checked."], "members": [{"member": "cell 1, site 118, O 125 (InGaZn)", "note": "Its form leaves a lasting rearrangement of the film. Its form is of a sort that usually isn't the lowest at this charge.", "r²SCAN": -0.15, "HSE06": -0.18}, {"member": "cell 1, site 146, O 92 (GaZn2)", "note": "Its form is of a sort that usually isn't the lowest at this charge.", "r²SCAN": -0.6, "LAK": -0.63}, {"note": "Its form is of a sort that usually isn't the lowest at this charge.", "r²SCAN": -0.08, "LAK": -0.08, "HSE06": -0.09}, {"member": "cell 1, site 88, O 87 (Ga2Zn)", "note": "Its form is of a sort that usually isn't the lowest at this charge."}, {"member": "cell 2, site 107, O 107 (InGa2)", "note": "Its form is of a sort that usually isn't the lowest at this charge.", "r²SCAN": -0.44, "LAK": -0.44, "HSE06": -0.44}, {"member": "cell 2, site 133, O 166 (Zn4)", "note": "Its form is of a sort that usually isn't the lowest at this charge.", "r²SCAN": -0.98, "LAK": -1.05, "HSE06": -1.07}, {"member": "cell 2, site 146, O 150 (InGa2)", "note": "Its form leaves a lasting rearrangement of the film. Its form is of a sort that usually isn't the lowest at this charge.", "r²SCAN": 0.01, "LAK": 0.04, "HSE06": 0.02}, {"member": "cell 2, site 153, O 153 (InGaZn2)", "note": "Its form leaves a lasting rearrangement of the film. Its form is of a sort that usually isn't the lowest at this charge."}, {"member": "cell 3, site 101, O 92 (InGaZn)", "note": "Its form is of a sort that usually isn't the lowest at this charge.", "LAK": -0.2}, {"member": "cell 3, site 121, O 137 (GaZn3)", "note": "Its form leaves a lasting rearrangement of the film. Its form is of a sort that usually isn't the lowest at this charge."}, {"member": "cell 3, site 167, O 163 (Ga2Zn2)", "note": "Its form is of a sort that usually isn't the lowest at this charge.", "r²SCAN": -0.05, "LAK": -0.08, "HSE06": -0.06}, {"member": "cell 3, site 91, O 96 (InGaZn2)", "note": "Its form is of a sort that usually isn't the lowest at this charge.", "r²SCAN": 0.23, "LAK": 0.23}, {"member": "cell 4, site 121, O 116 (In2Zn2)", "note": "Its form leaves a lasting rearrangement of the film. Its form is of a sort that usually isn't the lowest at this charge.", "HSE06": 0.15}, {"note": "Its form is of a sort that usually isn't the lowest at this charge.", "r²SCAN": -0.54, "LAK": -0.6, "HSE06": -0.56}, {"note": "Its form is of a sort that usually isn't the lowest at this charge."}, {"member": "cell 4, site 84, O 94 (InGa2)", "note": "Its form is of a sort that usually isn't the lowest at this charge.", "r²SCAN": 0.01, "LAK": 0.03, "HSE06": 0.02}, {"note": "Its form leaves a lasting rearrangement of the film. Its form is of a sort that usually isn't the lowest at this charge."}, {"note": "Its form is of a sort that usually isn't the lowest at this charge.", "r²SCAN": 0.3, "LAK": 0.29, "HSE06": 0.29}, {"member": "cell 5, site 122, O 131 (In2Zn)", "note": "Its form leaves a lasting rearrangement of the film. Its form is of a sort that usually isn't the lowest at this charge.", "r²SCAN": -1.06, "LAK": -1.1, "HSE06": -1.11}, {"note": "Its form is of a sort that usually isn't the lowest at this charge.", "r²SCAN": -0.19, "HSE06": -0.19}, {"member": "cell 6, site 100, O 158 (InGaZn2)", "note": "Its form leaves a lasting rearrangement of the film. Its form is of a sort that usually isn't the lowest at this charge.", "LAK": -0.92, "HSE06": -0.89}, {"member": "cell 6, site 118, O 127 (In3Ga)", "note": "Its form is of a sort that usually isn't the lowest at this charge.", "r²SCAN": -0.32, "HSE06": -0.31}, {"note": "Its form leaves a lasting rearrangement of the film. Its form is of a sort that usually isn't the lowest at this charge.", "r²SCAN": 0.45, "LAK": 0.45, "HSE06": 0.47}, {"member": "cell 6, site 80, O 72 (In2Ga)", "note": "Its form is of a sort that usually isn't the lowest at this charge.", "r²SCAN": -0.3, "LAK": -0.28, "HSE06": -0.3}, {"member": "cell 7, site 137, O 138 (In2Ga)", "note": "Its form is of a sort that usually isn't the lowest at this charge."}, {"note": "Its form is of a sort that usually isn't the lowest at this charge.", "r²SCAN": -0.5, "LAK": -0.47, "HSE06": -0.49}, {"member": "cell 7, site 154, O 93 (InZn3)", "note": "Its form is of a sort that usually isn't the lowest at this charge.", "LAK": -0.27, "HSE06": -0.25}, {"member": "cell 7, site 73, O 89 (In2Ga)", "note": "Its form is of a sort that usually isn't the lowest at this charge.", "r²SCAN": 0.04, "LAK": 0.05, "HSE06": 0.08}, {"member": "cell 8, site 107, O 75 (Ga2)", "note": "Its form is of a sort that usually isn't the lowest at this charge. Its form relaxes to another structure in HSE06.", "r²SCAN": -0.49, "LAK": -0.48, "HSE06": -0.54}, {"member": "cell 8, site 125, O 109 (InGaZn)", "note": "Its form is of a sort that usually isn't the lowest at this charge.", "HSE06": -0.27}, {"member": "cell 8, site 156, O 144 (Ga3Zn)", "note": "Its form is of a sort that usually isn't the lowest at this charge.", "r²SCAN": 0.2}, {"member": "cell 8, site 81, O 118 (In2Ga)", "note": "Its form is of a sort that usually isn't the lowest at this charge.", "r²SCAN": -0.02, "LAK": 0.0, "HSE06": -0.03}]}, {"quantity": "the O 1s shift of a hydroxyl's O at charge +1, with the hole, in eV", "methods_and_checks": ["Plane-wave PAW DFT in VASP 6.6.1, with the potentials In_d, Ga_d_GW, Zn, O and H, at 450 eV, in a periodic amorphous cell of about 72 metal atoms, made self-consistent at the one k-point (¼, ¼, ¼). Each run begins with a rough one in PBEsol, which in a charged cell gives a BRMIX warning, as it starts from neutral atoms. Every run is a single point at a structure that r²SCAN relaxed in our DFT code, in a cell that a learned potential had quenched. A defect's structure is a minimum from a search about one site. It needn't be the lowest there, nor its charge the stable one. The cell has one defect for about 100 O, and a uniform background cancels any charge. Its O are matched to the perfect film's by the least movement, which also names any vacant site, and a distance from the defect is from the nearest of that site and its H. r²SCAN and LAK are meta-GGAs, and HSE06 is a screened hybrid. A shift is a core electron's binding energy, as XPS sees it, less its element's mean in the perfect cell. An initial-state shift has no hole, and is that of the depth of r²SCAN's 1s level, for the metals too. A shift with the hole comes from the cost in total energy of taking an electron from one atom's O 1s, In 3d, Ga 2p or Zn 2p shell and out of the cell, while the valence electrons relax, without spin, and the atoms and the other core electrons are held. That cost less the 1s level's depth is set against its mean over eight O, or two atoms of that metal, drawn at random from the perfect cell, and the difference is added to the initial-state shift. A defect's cell is aligned with the perfect one on the levels of the half of the atoms that lie furthest from the defect. The atoms described are any hydroxyl's O, the nearest metal to any H on metal and, where electrons are trapped, the nearby metal or pair of metals whose spheres gain most s electrons in r²SCAN. Beside an H, those must also match the metals that hold the electrons in our DFT code. If that leaves no O or no metal, the most changed one is added, which is that within 4 Å whose 1s level the defect moves most, up or down. An initial-state shift can have the wrong sign beside a defect: in our first 450 or so defects, r²SCAN's hole added 0.4 to 1.0 eV at a hydroxyl, and took 0.3 to 1.0 eV from a metal with trapped electrons, 0.2 ± 0.1 from a hydride's metal and 0.1 ± 0.2 from an O beside a vacancy. Beside a charged defect that was alone, with no free carriers, the shifts would be roughly 0.2 eV higher for each positive charge and lower for each negative one, which can be 100% of them, and that isn't added. The few drawn atoms leave the zero of the shifts with a hole unsure by about 0.04 eV, or 8% of a shift of 0.5 eV. In five defects' cells, a cutoff of 600 eV or four k-points moved r²SCAN's shifts by at most 0.01 eV, or 2% of their mean size. Between gases, such shifts were within about 5% of those of PySCF with all electrons, though each metal had only two or three gases. No larger cell was tried, and no second code has repeated a film. Against hydroxyls' measured O 1s shifts in eight crystalline hydroxides and oxyhydroxides, r²SCAN's were 14% (0.16 eV) off on average, mostly too small, which passes our bar of 25%. LAK's and HSE06's were 12% off. In amorphous InGaZnO₄, ZnGa₂O₄ and ZnAl₂O₄, seven separations of O 1s from a metal's line, less the same in that metal's own oxide, were 92% (0.23 eV) off in r²SCAN, which misses that bar, though the sources themselves scatter by 0.1 to 0.3 eV. The shifts of metal–metal bonds in GaSe and InSe had the right sign and were 33% too small, but are too few for a test. No shift at a vacancy or a hydride was checked."], "members": [{"member": "cell 1, site 118, O 132 (InGaZn)", "r²SCAN": 1.65, "HSE06": 1.64}, {"member": "cell 1, site 146, O 157 (GaZn2)", "r²SCAN": 2.02, "LAK": 2.12, "HSE06": 2.03}, {"member": "cell 1, site 158, O 158 (In2Zn)", "r²SCAN": 1.55, "LAK": 1.7, "HSE06": 1.58}, {"member": "cell 1, site 88, O 88 (InGa)", "r²SCAN": 1.98, "LAK": 2.13, "HSE06": 2.02}, {"member": "cell 2, site 107, O 119 (Zn2)", "note": "Its form lies over another that a wider search found at its site.", "r²SCAN": 1.21, "LAK": 1.31}, {"member": "cell 2, site 107, from a later search, O 119 (GaZn2)", "r²SCAN": 1.49, "LAK": 1.59, "HSE06": 1.51}, {"member": "cell 2, site 133, O 143 (InZn)", "note": "Its form lies over another that a wider search found at its site.", "r²SCAN": 0.35, "LAK": 0.46, "HSE06": 0.33}, {"member": "cell 2, site 146, O 88 (In2Zn)", "r²SCAN": 1.27, "LAK": 1.37, "HSE06": 1.31}, {"member": "cell 2, site 153, O 143 (InZn2)", "r²SCAN": 0.93, "LAK": 0.99, "HSE06": 0.9}, {"member": "cell 3, site 101, O 80 (InZn2)", "r²SCAN": 1.94, "LAK": 2.04, "HSE06": 1.97}, {"member": "cell 3, site 121, O 164 (In2Zn)", "note": "Its form leaves a lasting rearrangement of the film. Its form lies over another that a wider search found at its site.", "r²SCAN": 1.48, "HSE06": 1.51}, {"r²SCAN": 1.35, "LAK": 1.46, "HSE06": 1.34}, {"member": "cell 3, site 91, O 118 (InGa)", "note": "Its form leaves a lasting rearrangement of the film.", "LAK": 1.0, "HSE06": 0.92}, {"member": "cell 4, site 121, O 165 (In3)", "note": "Its form leaves a lasting rearrangement of the film.", "r²SCAN": 1.39, "LAK": 1.55, "HSE06": 1.42}, {"r²SCAN": 2.11, "LAK": 2.27, "HSE06": 2.16}, {"member": "cell 4, site 79, O 107 (InGa2)", "note": "Its form leaves a lasting rearrangement of the film. Its form lies over another that a wider search found at its site.", "r²SCAN": 2.46, "LAK": 2.6, "HSE06": 2.53}, {"member": "cell 4, site 79, from a later search, O 99 (GaZn)", "r²SCAN": 2.08, "LAK": 2.23, "HSE06": 2.12}, {"member": "cell 4, site 84, O 129 (InGaZn)", "note": "Its form leaves a lasting rearrangement of the film. Its form lies over another that a wider search found at its site.", "r²SCAN": 1.75, "LAK": 1.91}, {"r²SCAN": 1.94, "LAK": 2.13, "HSE06": 1.96}, {"r²SCAN": 1.25, "LAK": 1.38, "HSE06": 1.27}, {"member": "cell 5, site 122, O 132 (In2Zn)", "note": "Its form leaves a lasting rearrangement of the film.", "r²SCAN": 0.84, "LAK": 0.97, "HSE06": 0.84}, {"note": "Its form lies over another that a wider search found at its site.", "r²SCAN": 1.24, "LAK": 1.36, "HSE06": 1.26}, {"r²SCAN": 1.51, "HSE06": 1.54}, {"member": "cell 6, site 100, O 122 (In2Zn2)", "note": "Its form lies over another that a wider search found at its site.", "r²SCAN": 1.45, "LAK": 1.57, "HSE06": 1.49}, {"member": "cell 6, site 118, O 82 (InZn2)", "r²SCAN": 1.58, "LAK": 1.73, "HSE06": 1.6}, {"LAK": 1.9, "HSE06": 1.79}, {"member": "cell 6, site 80, O 80 (In2Zn)", "r²SCAN": 1.81, "LAK": 1.95, "HSE06": 1.83}, {"member": "cell 7, site 137, O 137 (InZn2)", "note": "Its form leaves a lasting rearrangement of the film.", "r²SCAN": 1.71, "LAK": 1.86, "HSE06": 1.72}, {"note": "Its form leaves a lasting rearrangement of the film."}, {"member": "cell 7, site 154, O 154 (InZn)", "note": "Its form lies over another that a wider search found at its site.", "r²SCAN": 0.85, "LAK": 1.02, "HSE06": 0.85}, {"member": "cell 7, site 154, from a later search, O 140 (In2Zn)", "note": "Its form leaves a lasting rearrangement of the film.", "r²SCAN": 1.17, "LAK": 1.31, "HSE06": 1.19}, {"member": "cell 7, site 73, O 165 (In2)", "r²SCAN": 1.73, "LAK": 1.88, "HSE06": 1.78}, {"member": "cell 8, site 107, O 102 (Ga2)", "note": "Its form leaves a lasting rearrangement of the film.", "r²SCAN": 1.65, "LAK": 1.73, "HSE06": 1.65}, {"member": "cell 8, site 125, O 161 (InGaZn)", "r²SCAN": 2.2, "LAK": 2.31, "HSE06": 2.24}, {"member": "cell 8, site 156, O 140 (Ga2Zn)", "r²SCAN": 2.48, "LAK": 2.58, "HSE06": 2.49}, {"member": "cell 8, site 81, O 128 (InGaZn)", "r²SCAN": 1.99, "LAK": 2.12, "HSE06": 1.98}]}, {"quantity": "the Ga 2p shift of a metal with a share of the trapped electrons at charge −1 (with two electrons trapped on metals), with the hole, in eV", "methods_and_checks": ["Plane-wave PAW DFT in VASP 6.6.1, with the potentials In_d, Ga_d_GW, Zn, O and H, at 450 eV, in a periodic amorphous cell of about 72 metal atoms, made self-consistent at the one k-point (¼, ¼, ¼). Each run begins with a rough one in PBEsol, which in a charged cell gives a BRMIX warning, as it starts from neutral atoms. Every run is a single point at a structure that r²SCAN relaxed in our DFT code, in a cell that a learned potential had quenched. A defect's structure is a minimum from a search about one site. It needn't be the lowest there, nor its charge the stable one. The cell has one defect for about 100 O, and a uniform background cancels any charge. Its O are matched to the perfect film's by the least movement, which also names any vacant site, and a distance from the defect is from the nearest of that site and its H. r²SCAN and LAK are meta-GGAs, and HSE06 is a screened hybrid. A shift is a core electron's binding energy, as XPS sees it, less its element's mean in the perfect cell. An initial-state shift has no hole, and is that of the depth of r²SCAN's 1s level, for the metals too. A shift with the hole comes from the cost in total energy of taking an electron from one atom's O 1s, In 3d, Ga 2p or Zn 2p shell and out of the cell, while the valence electrons relax, without spin, and the atoms and the other core electrons are held. That cost less the 1s level's depth is set against its mean over eight O, or two atoms of that metal, drawn at random from the perfect cell, and the difference is added to the initial-state shift. A defect's cell is aligned with the perfect one on the levels of the half of the atoms that lie furthest from the defect. The atoms described are any hydroxyl's O, the nearest metal to any H on metal and, where electrons are trapped, the nearby metal or pair of metals whose spheres gain most s electrons in r²SCAN. Beside an H, those must also match the metals that hold the electrons in our DFT code. If that leaves no O or no metal, the most changed one is added, which is that within 4 Å whose 1s level the defect moves most, up or down. An initial-state shift can have the wrong sign beside a defect: in our first 450 or so defects, r²SCAN's hole added 0.4 to 1.0 eV at a hydroxyl, and took 0.3 to 1.0 eV from a metal with trapped electrons, 0.2 ± 0.1 from a hydride's metal and 0.1 ± 0.2 from an O beside a vacancy. Beside a charged defect that was alone, with no free carriers, the shifts would be roughly 0.2 eV higher for each positive charge and lower for each negative one, which can be 100% of them, and that isn't added. The few drawn atoms leave the zero of the shifts with a hole unsure by about 0.04 eV, or 8% of a shift of 0.5 eV. In five defects' cells, a cutoff of 600 eV or four k-points moved r²SCAN's shifts by at most 0.01 eV, or 2% of their mean size. Between gases, such shifts were within about 5% of those of PySCF with all electrons, though each metal had only two or three gases. No larger cell was tried, and no second code has repeated a film. Against hydroxyls' measured O 1s shifts in eight crystalline hydroxides and oxyhydroxides, r²SCAN's were 14% (0.16 eV) off on average, mostly too small, which passes our bar of 25%. LAK's and HSE06's were 12% off. In amorphous InGaZnO₄, ZnGa₂O₄ and ZnAl₂O₄, seven separations of O 1s from a metal's line, less the same in that metal's own oxide, were 92% (0.23 eV) off in r²SCAN, which misses that bar, though the sources themselves scatter by 0.1 to 0.3 eV. The shifts of metal–metal bonds in GaSe and InSe had the right sign and were 33% too small, but are too few for a test. No shift at a vacancy or a hydride was checked."], "members": [{"member": "cell 1, site 146, Ga 38 (3 O)", "note": "Its form is of a sort that in HSE06 is almost never as stable as charge +1, except in Ga-rich films with no In.", "LAK": -0.35, "HSE06": -0.44}, {"member": "cell 1, site 158, Ga 43 (3 O)", "note": "Its form is of a sort that in HSE06 is almost never as stable as charge +1, except in Ga-rich films with no In.", "r²SCAN": -0.39, "LAK": -0.4}, {"member": "cell 6, site 118, Ga 40 (3 O)", "note": "Its form leaves a lasting rearrangement of the film. Its form is of a sort that in HSE06 is almost never as stable as charge +1, except in Ga-rich films with no In."}, {"note": "Its form leaves a lasting rearrangement of the film. Its form is of a sort that in HSE06 is almost never as stable as charge +1, except in Ga-rich films with no In.", "r²SCAN": -0.43, "LAK": -0.52, "HSE06": -0.45}, {"member": "cell 6, site 80, Ga 30 (3 O)", "note": "Its form is of a sort that in HSE06 is almost never as stable as charge +1, except in Ga-rich films with no In.", "r²SCAN": 0.07, "LAK": 0.04, "HSE06": 0.05}, {"member": "cell 6, site 80, Ga 42 (3 O)", "note": "Its form is of a sort that in HSE06 is almost never as stable as charge +1, except in Ga-rich films with no In.", "r²SCAN": -0.25, "LAK": -0.29, "HSE06": -0.28}, {"member": "cell 7, site 73, Ga 24 (3 O)", "note": "Its form leaves a lasting rearrangement of the film. Its form is of a sort that in HSE06 is almost never as stable as charge +1, except in Ga-rich films with no In.", "LAK": -0.45, "HSE06": -0.49}, {"member": "cell 7, site 73, Ga 39 (3 O)", "note": "Its form leaves a lasting rearrangement of the film. Its form is of a sort that in HSE06 is almost never as stable as charge +1, except in Ga-rich films with no In.", "r²SCAN": 0.03, "LAK": 0.02, "HSE06": -0.01}]}, {"quantity": "the Zn 2p shift of the most changed metal within 4 Å at charge +1, with the hole, in eV", "methods_and_checks": ["Plane-wave PAW DFT in VASP 6.6.1, with the potentials In_d, Ga_d_GW, Zn, O and H, at 450 eV, in a periodic amorphous cell of about 72 metal atoms, made self-consistent at the one k-point (¼, ¼, ¼). Each run begins with a rough one in PBEsol, which in a charged cell gives a BRMIX warning, as it starts from neutral atoms. Every run is a single point at a structure that r²SCAN relaxed in our DFT code, in a cell that a learned potential had quenched. A defect's structure is a minimum from a search about one site. It needn't be the lowest there, nor its charge the stable one. The cell has one defect for about 100 O, and a uniform background cancels any charge. Its O are matched to the perfect film's by the least movement, which also names any vacant site, and a distance from the defect is from the nearest of that site and its H. r²SCAN and LAK are meta-GGAs, and HSE06 is a screened hybrid. A shift is a core electron's binding energy, as XPS sees it, less its element's mean in the perfect cell. An initial-state shift has no hole, and is that of the depth of r²SCAN's 1s level, for the metals too. A shift with the hole comes from the cost in total energy of taking an electron from one atom's O 1s, In 3d, Ga 2p or Zn 2p shell and out of the cell, while the valence electrons relax, without spin, and the atoms and the other core electrons are held. That cost less the 1s level's depth is set against its mean over eight O, or two atoms of that metal, drawn at random from the perfect cell, and the difference is added to the initial-state shift. A defect's cell is aligned with the perfect one on the levels of the half of the atoms that lie furthest from the defect. The atoms described are any hydroxyl's O, the nearest metal to any H on metal and, where electrons are trapped, the nearby metal or pair of metals whose spheres gain most s electrons in r²SCAN. Beside an H, those must also match the metals that hold the electrons in our DFT code. If that leaves no O or no metal, the most changed one is added, which is that within 4 Å whose 1s level the defect moves most, up or down. An initial-state shift can have the wrong sign beside a defect: in our first 450 or so defects, r²SCAN's hole added 0.4 to 1.0 eV at a hydroxyl, and took 0.3 to 1.0 eV from a metal with trapped electrons, 0.2 ± 0.1 from a hydride's metal and 0.1 ± 0.2 from an O beside a vacancy. Beside a charged defect that was alone, with no free carriers, the shifts would be roughly 0.2 eV higher for each positive charge and lower for each negative one, which can be 100% of them, and that isn't added. The few drawn atoms leave the zero of the shifts with a hole unsure by about 0.04 eV, or 8% of a shift of 0.5 eV. In five defects' cells, a cutoff of 600 eV or four k-points moved r²SCAN's shifts by at most 0.01 eV, or 2% of their mean size. Between gases, such shifts were within about 5% of those of PySCF with all electrons, though each metal had only two or three gases. No larger cell was tried, and no second code has repeated a film. Against hydroxyls' measured O 1s shifts in eight crystalline hydroxides and oxyhydroxides, r²SCAN's were 14% (0.16 eV) off on average, mostly too small, which passes our bar of 25%. LAK's and HSE06's were 12% off. In amorphous InGaZnO₄, ZnGa₂O₄ and ZnAl₂O₄, seven separations of O 1s from a metal's line, less the same in that metal's own oxide, were 92% (0.23 eV) off in r²SCAN, which misses that bar, though the sources themselves scatter by 0.1 to 0.3 eV. The shifts of metal–metal bonds in GaSe and InSe had the right sign and were 33% too small, but are too few for a test. No shift at a vacancy or a hydride was checked."], "members": [{"member": "cell 1, site 146, Zn 63 (4 O)"}, {"member": "cell 2, site 133, Zn 56 (3 O)", "note": "Its form lies over another that a wider search found at its site.", "r²SCAN": 0.47, "LAK": 0.5, "HSE06": 0.47}, {"member": "cell 2, site 146, Zn 63 (4 O)", "r²SCAN": -0.06, "LAK": -0.08, "HSE06": -0.05}, {"member": "cell 3, site 101, Zn 48 (4 O)", "r²SCAN": 0.44, "LAK": 0.41, "HSE06": 0.48}, {"member": "cell 4, site 121, Zn 62 (4 O)", "note": "Its form leaves a lasting rearrangement of the film.", "r²SCAN": 0.32}, {"member": "cell 4, site 84, Zn 70 (4 O)", "note": "Its form leaves a lasting rearrangement of the film. Its form lies over another that a wider search found at its site.", "r²SCAN": 0.2, "LAK": 0.2, "HSE06": 0.2}, {"member": "cell 5, site 122, Zn 61 (3 O)", "note": "Its form leaves a lasting rearrangement of the film.", "r²SCAN": 0.41, "LAK": 0.41, "HSE06": 0.41}, {"note": "Its form lies over another that a wider search found at its site.", "r²SCAN": 1.13, "LAK": 1.1}, {"r²SCAN": 0.46, "LAK": 0.49, "HSE06": 0.46}, {"member": "cell 6, site 100, Zn 64 (5 O)", "note": "Its form lies over another that a wider search found at its site.", "r²SCAN": 0.78, "LAK": 0.88}, {"member": "cell 6, site 118, Zn 61 (4 O)", "r²SCAN": 0.23, "LAK": 0.23}, {"member": "cell 7, site 73, Zn 60 (3 O)", "r²SCAN": 0.51, "LAK": 0.53, "HSE06": 0.54}, {"member": "cell 8, site 107, Zn 69 (4 O)", "note": "Its form leaves a lasting rearrangement of the film.", "r²SCAN": 0.51, "LAK": 0.5, "HSE06": 0.54}]}, {"quantity": "the In 3d shift of the most changed metal within 4 Å at charge +1, with the hole, in eV", "methods_and_checks": ["Plane-wave PAW DFT in VASP 6.6.1, with the potentials In_d, Ga_d_GW, Zn, O and H, at 450 eV, in a periodic amorphous cell of about 72 metal atoms, made self-consistent at the one k-point (¼, ¼, ¼). Each run begins with a rough one in PBEsol, which in a charged cell gives a BRMIX warning, as it starts from neutral atoms. Every run is a single point at a structure that r²SCAN relaxed in our DFT code, in a cell that a learned potential had quenched. A defect's structure is a minimum from a search about one site. It needn't be the lowest there, nor its charge the stable one. The cell has one defect for about 100 O, and a uniform background cancels any charge. Its O are matched to the perfect film's by the least movement, which also names any vacant site, and a distance from the defect is from the nearest of that site and its H. r²SCAN and LAK are meta-GGAs, and HSE06 is a screened hybrid. A shift is a core electron's binding energy, as XPS sees it, less its element's mean in the perfect cell. An initial-state shift has no hole, and is that of the depth of r²SCAN's 1s level, for the metals too. A shift with the hole comes from the cost in total energy of taking an electron from one atom's O 1s, In 3d, Ga 2p or Zn 2p shell and out of the cell, while the valence electrons relax, without spin, and the atoms and the other core electrons are held. That cost less the 1s level's depth is set against its mean over eight O, or two atoms of that metal, drawn at random from the perfect cell, and the difference is added to the initial-state shift. A defect's cell is aligned with the perfect one on the levels of the half of the atoms that lie furthest from the defect. The atoms described are any hydroxyl's O, the nearest metal to any H on metal and, where electrons are trapped, the nearby metal or pair of metals whose spheres gain most s electrons in r²SCAN. Beside an H, those must also match the metals that hold the electrons in our DFT code. If that leaves no O or no metal, the most changed one is added, which is that within 4 Å whose 1s level the defect moves most, up or down. An initial-state shift can have the wrong sign beside a defect: in our first 450 or so defects, r²SCAN's hole added 0.4 to 1.0 eV at a hydroxyl, and took 0.3 to 1.0 eV from a metal with trapped electrons, 0.2 ± 0.1 from a hydride's metal and 0.1 ± 0.2 from an O beside a vacancy. Beside a charged defect that was alone, with no free carriers, the shifts would be roughly 0.2 eV higher for each positive charge and lower for each negative one, which can be 100% of them, and that isn't added. The few drawn atoms leave the zero of the shifts with a hole unsure by about 0.04 eV, or 8% of a shift of 0.5 eV. In five defects' cells, a cutoff of 600 eV or four k-points moved r²SCAN's shifts by at most 0.01 eV, or 2% of their mean size. Between gases, such shifts were within about 5% of those of PySCF with all electrons, though each metal had only two or three gases. No larger cell was tried, and no second code has repeated a film. Against hydroxyls' measured O 1s shifts in eight crystalline hydroxides and oxyhydroxides, r²SCAN's were 14% (0.16 eV) off on average, mostly too small, which passes our bar of 25%. LAK's and HSE06's were 12% off. In amorphous InGaZnO₄, ZnGa₂O₄ and ZnAl₂O₄, seven separations of O 1s from a metal's line, less the same in that metal's own oxide, were 92% (0.23 eV) off in r²SCAN, which misses that bar, though the sources themselves scatter by 0.1 to 0.3 eV. The shifts of metal–metal bonds in GaSe and InSe had the right sign and were 33% too small, but are too few for a test. No shift at a vacancy or a hydride was checked."], "members": [{"member": "cell 1, site 158, In 12 (6 O)", "LAK": 0.23}, {"member": "cell 3, site 167, In 5 (4 O)", "r²SCAN": 0.48, "LAK": 0.46, "HSE06": 0.54}, {"member": "cell 3, site 91, In 7 (6 O)", "note": "Its form leaves a lasting rearrangement of the film.", "r²SCAN": 0.05, "LAK": 0.04, "HSE06": 0.02}, {"member": "cell 4, site 79, In 12 (5 O)", "note": "Its form leaves a lasting rearrangement of the film. Its form lies over another that a wider search found at its site.", "HSE06": 0.81}, {"member": "cell 6, site 80, In 11 (5 O)", "r²SCAN": 0.28, "LAK": 0.26, "HSE06": 0.29}, {"member": "cell 7, site 137, In 18 (6 O)", "note": "Its form leaves a lasting rearrangement of the film."}, {"note": "Its form leaves a lasting rearrangement of the film.", "LAK": 0.2}, {"member": "cell 7, site 154, In 1 (6 O)", "note": "Its form lies over another that a wider search found at its site.", "r²SCAN": -0.03, "LAK": -0.04, "HSE06": -0.07}, {"member": "cell 7, site 154, from a later search, In 22 (5 O)", "note": "Its form leaves a lasting rearrangement of the film.", "r²SCAN": 0.36, "LAK": 0.36, "HSE06": 0.36}]}, {"quantity": "the Zn 2p shift of the nearest metal to an H on metal at charge −1, with the hole, in eV", "methods_and_checks": ["Plane-wave PAW DFT in VASP 6.6.1, with the potentials In_d, Ga_d_GW, Zn, O and H, at 450 eV, in a periodic amorphous cell of about 72 metal atoms, made self-consistent at the one k-point (¼, ¼, ¼). Each run begins with a rough one in PBEsol, which in a charged cell gives a BRMIX warning, as it starts from neutral atoms. Every run is a single point at a structure that r²SCAN relaxed in our DFT code, in a cell that a learned potential had quenched. A defect's structure is a minimum from a search about one site. It needn't be the lowest there, nor its charge the stable one. The cell has one defect for about 100 O, and a uniform background cancels any charge. Its O are matched to the perfect film's by the least movement, which also names any vacant site, and a distance from the defect is from the nearest of that site and its H. r²SCAN and LAK are meta-GGAs, and HSE06 is a screened hybrid. A shift is a core electron's binding energy, as XPS sees it, less its element's mean in the perfect cell. An initial-state shift has no hole, and is that of the depth of r²SCAN's 1s level, for the metals too. A shift with the hole comes from the cost in total energy of taking an electron from one atom's O 1s, In 3d, Ga 2p or Zn 2p shell and out of the cell, while the valence electrons relax, without spin, and the atoms and the other core electrons are held. That cost less the 1s level's depth is set against its mean over eight O, or two atoms of that metal, drawn at random from the perfect cell, and the difference is added to the initial-state shift. A defect's cell is aligned with the perfect one on the levels of the half of the atoms that lie furthest from the defect. The atoms described are any hydroxyl's O, the nearest metal to any H on metal and, where electrons are trapped, the nearby metal or pair of metals whose spheres gain most s electrons in r²SCAN. Beside an H, those must also match the metals that hold the electrons in our DFT code. If that leaves no O or no metal, the most changed one is added, which is that within 4 Å whose 1s level the defect moves most, up or down. An initial-state shift can have the wrong sign beside a defect: in our first 450 or so defects, r²SCAN's hole added 0.4 to 1.0 eV at a hydroxyl, and took 0.3 to 1.0 eV from a metal with trapped electrons, 0.2 ± 0.1 from a hydride's metal and 0.1 ± 0.2 from an O beside a vacancy. Beside a charged defect that was alone, with no free carriers, the shifts would be roughly 0.2 eV higher for each positive charge and lower for each negative one, which can be 100% of them, and that isn't added. The few drawn atoms leave the zero of the shifts with a hole unsure by about 0.04 eV, or 8% of a shift of 0.5 eV. In five defects' cells, a cutoff of 600 eV or four k-points moved r²SCAN's shifts by at most 0.01 eV, or 2% of their mean size. Between gases, such shifts were within about 5% of those of PySCF with all electrons, though each metal had only two or three gases. No larger cell was tried, and no second code has repeated a film. Against hydroxyls' measured O 1s shifts in eight crystalline hydroxides and oxyhydroxides, r²SCAN's were 14% (0.16 eV) off on average, mostly too small, which passes our bar of 25%. LAK's and HSE06's were 12% off. In amorphous InGaZnO₄, ZnGa₂O₄ and ZnAl₂O₄, seven separations of O 1s from a metal's line, less the same in that metal's own oxide, were 92% (0.23 eV) off in r²SCAN, which misses that bar, though the sources themselves scatter by 0.1 to 0.3 eV. The shifts of metal–metal bonds in GaSe and InSe had the right sign and were 33% too small, but are too few for a test. No shift at a vacancy or a hydride was checked."], "members": [{"member": "cell 1, site 158, Zn 61 (4 O and 1 H)", "note": "Its form is of a sort that usually isn't the lowest at this charge.", "r²SCAN": 0.23, "HSE06": 0.23}, {"member": "cell 2, site 133, Zn 56 (4 O and 1 H)", "note": "Its form is of a sort that usually isn't the lowest at this charge."}, {"member": "cell 2, site 153, Zn 65 (3 O and 1 H)", "note": "Its form leaves a lasting rearrangement of the film. Its form is of a sort that usually isn't the lowest at this charge."}, {"member": "cell 3, site 121, Zn 52 (3 O and 1 H)", "note": "Its form leaves a lasting rearrangement of the film. Its form is of a sort that usually isn't the lowest at this charge.", "r²SCAN": 0.6, "LAK": 0.57}, {"member": "cell 3, site 91, Zn 70 (3 O and 1 H)", "note": "Its form is of a sort that usually isn't the lowest at this charge.", "r²SCAN": 0.07, "LAK": 0.02, "HSE06": 0.06}, {"member": "cell 4, site 121, Zn 62 (2 O and 1 H)", "note": "Its form leaves a lasting rearrangement of the film. Its form is of a sort that usually isn't the lowest at this charge."}, {"note": "Its form leaves a lasting rearrangement of the film. Its form is of a sort that usually isn't the lowest at this charge."}, {"note": "Its form is of a sort that usually isn't the lowest at this charge.", "LAK": 0.25}, {"member": "cell 5, site 122, Zn 48 (3 O and 1 H)", "note": "Its form leaves a lasting rearrangement of the film. Its form is of a sort that usually isn't the lowest at this charge.", "LAK": -0.41, "HSE06": -0.39}, {"note": "Its form is of a sort that usually isn't the lowest at this charge.", "r²SCAN": 0.05, "LAK": 0.01, "HSE06": 0.02}, {"note": "Its form is of a sort that usually isn't the lowest at this charge.", "r²SCAN": 0.19, "LAK": 0.25}, {"member": "cell 7, site 154, Zn 57 (3 O and 1 H)", "note": "Its form is of a sort that usually isn't the lowest at this charge.", "LAK": 0.23, "HSE06": 0.23}, {"member": "cell 8, site 107, Zn 51 (3 O and 1 H)", "note": "Its form is of a sort that usually isn't the lowest at this charge. Its form relaxes to another structure in HSE06.", "r²SCAN": -0.07, "LAK": -0.07}, {"member": "cell 8, site 125, Zn 63 (3 O and 1 H)", "note": "Its form is of a sort that usually isn't the lowest at this charge.", "LAK": -0.18}]}, {"quantity": "the In 3d shift of the nearest metal to an H on metal at charge −1, with the hole, in eV", "methods_and_checks": ["Plane-wave PAW DFT in VASP 6.6.1, with the potentials In_d, Ga_d_GW, Zn, O and H, at 450 eV, in a periodic amorphous cell of about 72 metal atoms, made self-consistent at the one k-point (¼, ¼, ¼). Each run begins with a rough one in PBEsol, which in a charged cell gives a BRMIX warning, as it starts from neutral atoms. Every run is a single point at a structure that r²SCAN relaxed in our DFT code, in a cell that a learned potential had quenched. A defect's structure is a minimum from a search about one site. It needn't be the lowest there, nor its charge the stable one. The cell has one defect for about 100 O, and a uniform background cancels any charge. Its O are matched to the perfect film's by the least movement, which also names any vacant site, and a distance from the defect is from the nearest of that site and its H. r²SCAN and LAK are meta-GGAs, and HSE06 is a screened hybrid. A shift is a core electron's binding energy, as XPS sees it, less its element's mean in the perfect cell. An initial-state shift has no hole, and is that of the depth of r²SCAN's 1s level, for the metals too. A shift with the hole comes from the cost in total energy of taking an electron from one atom's O 1s, In 3d, Ga 2p or Zn 2p shell and out of the cell, while the valence electrons relax, without spin, and the atoms and the other core electrons are held. That cost less the 1s level's depth is set against its mean over eight O, or two atoms of that metal, drawn at random from the perfect cell, and the difference is added to the initial-state shift. A defect's cell is aligned with the perfect one on the levels of the half of the atoms that lie furthest from the defect. The atoms described are any hydroxyl's O, the nearest metal to any H on metal and, where electrons are trapped, the nearby metal or pair of metals whose spheres gain most s electrons in r²SCAN. Beside an H, those must also match the metals that hold the electrons in our DFT code. If that leaves no O or no metal, the most changed one is added, which is that within 4 Å whose 1s level the defect moves most, up or down. An initial-state shift can have the wrong sign beside a defect: in our first 450 or so defects, r²SCAN's hole added 0.4 to 1.0 eV at a hydroxyl, and took 0.3 to 1.0 eV from a metal with trapped electrons, 0.2 ± 0.1 from a hydride's metal and 0.1 ± 0.2 from an O beside a vacancy. Beside a charged defect that was alone, with no free carriers, the shifts would be roughly 0.2 eV higher for each positive charge and lower for each negative one, which can be 100% of them, and that isn't added. The few drawn atoms leave the zero of the shifts with a hole unsure by about 0.04 eV, or 8% of a shift of 0.5 eV. In five defects' cells, a cutoff of 600 eV or four k-points moved r²SCAN's shifts by at most 0.01 eV, or 2% of their mean size. Between gases, such shifts were within about 5% of those of PySCF with all electrons, though each metal had only two or three gases. No larger cell was tried, and no second code has repeated a film. Against hydroxyls' measured O 1s shifts in eight crystalline hydroxides and oxyhydroxides, r²SCAN's were 14% (0.16 eV) off on average, mostly too small, which passes our bar of 25%. LAK's and HSE06's were 12% off. In amorphous InGaZnO₄, ZnGa₂O₄ and ZnAl₂O₄, seven separations of O 1s from a metal's line, less the same in that metal's own oxide, were 92% (0.23 eV) off in r²SCAN, which misses that bar, though the sources themselves scatter by 0.1 to 0.3 eV. The shifts of metal–metal bonds in GaSe and InSe had the right sign and were 33% too small, but are too few for a test. No shift at a vacancy or a hydride was checked."], "members": [{"member": "cell 2, site 107, In 14 (4 O and 1 H)", "note": "Its form is of a sort that usually isn't the lowest at this charge.", "r²SCAN": -0.09, "LAK": -0.08}, {"member": "cell 2, site 146, In 17 (4 O and 1 H)", "note": "Its form leaves a lasting rearrangement of the film. Its form is of a sort that usually isn't the lowest at this charge.", "r²SCAN": 0.03, "LAK": 0.05, "HSE06": 0.0}, {"member": "cell 6, site 100, In 7 (5 O and 1 H)", "note": "Its form leaves a lasting rearrangement of the film. Its form is of a sort that usually isn't the lowest at this charge.", "r²SCAN": -0.04, "LAK": -0.03, "HSE06": -0.06}, {"member": "cell 6, site 118, In 17 (5 O and 1 H)", "note": "Its form is of a sort that usually isn't the lowest at this charge.", "HSE06": 0.2}, {"member": "cell 6, site 80, In 18 (5 O and 1 H)", "note": "Its form is of a sort that usually isn't the lowest at this charge.", "r²SCAN": -0.63, "LAK": -0.66}, {"member": "cell 8, site 81, In 13 (5 O and 1 H)", "note": "Its form is of a sort that usually isn't the lowest at this charge."}]}, {"quantity": "the Zn 2p shift of a metal with a share of the trapped electrons at charge −1 (with two electrons trapped on metals), with the hole, in eV", "methods_and_checks": ["Plane-wave PAW DFT in VASP 6.6.1, with the potentials In_d, Ga_d_GW, Zn, O and H, at 450 eV, in a periodic amorphous cell of about 72 metal atoms, made self-consistent at the one k-point (¼, ¼, ¼). Each run begins with a rough one in PBEsol, which in a charged cell gives a BRMIX warning, as it starts from neutral atoms. Every run is a single point at a structure that r²SCAN relaxed in our DFT code, in a cell that a learned potential had quenched. A defect's structure is a minimum from a search about one site. It needn't be the lowest there, nor its charge the stable one. The cell has one defect for about 100 O, and a uniform background cancels any charge. Its O are matched to the perfect film's by the least movement, which also names any vacant site, and a distance from the defect is from the nearest of that site and its H. r²SCAN and LAK are meta-GGAs, and HSE06 is a screened hybrid. A shift is a core electron's binding energy, as XPS sees it, less its element's mean in the perfect cell. An initial-state shift has no hole, and is that of the depth of r²SCAN's 1s level, for the metals too. A shift with the hole comes from the cost in total energy of taking an electron from one atom's O 1s, In 3d, Ga 2p or Zn 2p shell and out of the cell, while the valence electrons relax, without spin, and the atoms and the other core electrons are held. That cost less the 1s level's depth is set against its mean over eight O, or two atoms of that metal, drawn at random from the perfect cell, and the difference is added to the initial-state shift. A defect's cell is aligned with the perfect one on the levels of the half of the atoms that lie furthest from the defect. The atoms described are any hydroxyl's O, the nearest metal to any H on metal and, where electrons are trapped, the nearby metal or pair of metals whose spheres gain most s electrons in r²SCAN. Beside an H, those must also match the metals that hold the electrons in our DFT code. If that leaves no O or no metal, the most changed one is added, which is that within 4 Å whose 1s level the defect moves most, up or down. An initial-state shift can have the wrong sign beside a defect: in our first 450 or so defects, r²SCAN's hole added 0.4 to 1.0 eV at a hydroxyl, and took 0.3 to 1.0 eV from a metal with trapped electrons, 0.2 ± 0.1 from a hydride's metal and 0.1 ± 0.2 from an O beside a vacancy. Beside a charged defect that was alone, with no free carriers, the shifts would be roughly 0.2 eV higher for each positive charge and lower for each negative one, which can be 100% of them, and that isn't added. The few drawn atoms leave the zero of the shifts with a hole unsure by about 0.04 eV, or 8% of a shift of 0.5 eV. In five defects' cells, a cutoff of 600 eV or four k-points moved r²SCAN's shifts by at most 0.01 eV, or 2% of their mean size. Between gases, such shifts were within about 5% of those of PySCF with all electrons, though each metal had only two or three gases. No larger cell was tried, and no second code has repeated a film. Against hydroxyls' measured O 1s shifts in eight crystalline hydroxides and oxyhydroxides, r²SCAN's were 14% (0.16 eV) off on average, mostly too small, which passes our bar of 25%. LAK's and HSE06's were 12% off. In amorphous InGaZnO₄, ZnGa₂O₄ and ZnAl₂O₄, seven separations of O 1s from a metal's line, less the same in that metal's own oxide, were 92% (0.23 eV) off in r²SCAN, which misses that bar, though the sources themselves scatter by 0.1 to 0.3 eV. The shifts of metal–metal bonds in GaSe and InSe had the right sign and were 33% too small, but are too few for a test. No shift at a vacancy or a hydride was checked."], "members": [{"member": "cell 2, site 133, Zn 58 (3 O)", "note": "Its form is shallow in r²SCAN, and may ionise in a larger cell. Its form leaves a lasting rearrangement of the film. Its form lies over another that a wider search found at its site. Its form is of a sort that in HSE06 is almost never as stable as charge +1, except in Ga-rich films with no In.", "r²SCAN": -0.54, "LAK": -0.6}, {"member": "cell 2, site 153, Zn 56 (3 O)", "note": "Its form is shallow in r²SCAN, and may ionise in a larger cell. Its form is of a sort that in HSE06 is almost never as stable as charge +1, except in Ga-rich films with no In.", "r²SCAN": -0.38, "LAK": -0.46, "HSE06": -0.48}, {"member": "cell 3, site 101, Zn 58 (3 O)", "note": "Its form is shallow in r²SCAN, and may ionise in a larger cell. Its form is of a sort that in HSE06 is almost never as stable as charge +1, except in Ga-rich films with no In.", "LAK": -0.28, "HSE06": -0.29}, {"member": "cell 3, site 101, Zn 62 (3 O)", "note": "Its form is shallow in r²SCAN, and may ionise in a larger cell. Its form is of a sort that in HSE06 is almost never as stable as charge +1, except in Ga-rich films with no In.", "LAK": -0.72}, {"note": "Its form is shallow in r²SCAN, and may ionise in a larger cell. Its form is of a sort that in HSE06 is almost never as stable as charge +1, except in Ga-rich films with no In.", "r²SCAN": 0.2}, {"member": "cell 5, site 122, Zn 48 (3 O)", "note": "Its form leaves a lasting rearrangement of the film. Its form is of a sort that in HSE06 is almost never as stable as charge +1, except in Ga-rich films with no In.", "r²SCAN": -0.35, "LAK": -0.47, "HSE06": -0.43}, {"note": "Its form leaves a lasting rearrangement of the film. Its form is of a sort that in HSE06 is almost never as stable as charge +1, except in Ga-rich films with no In.", "r²SCAN": 0.4, "LAK": 0.35, "HSE06": 0.36}]}]}